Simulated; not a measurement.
{"material": "Tc in hcp Co at 400 K", "family": "solutes at the grain boundaries of liners, plugs and other chip metals", "design": {"metal": "hcp Co", "solute": "Tc", "kelvin": 400}, "subject": "A solute's segregation to high-angle grain boundaries of a metal", "method": "The DFT code: r²SCAN with PAW at 420 eV and Gaussian smearing of 0.2 eV, extrapolated to none, with spin where the host is Co, and a starting spin on solutes that may keep one. One solute lies in a crystal of 96 to 128 atoms, or at one of three high-angle boundaries in a periodic bicrystal of 80 to 112. The learned potential PET-OMat (or PET-MAD, for Ti, and for O and F in Co, Mo and W) picks up to four sites at each, and DFT relaxes them. The boundaries' widths, the harmonic vibrations and the thermal expansion come from such a potential. White and Coghlan's isotherm combines the sites. Each energy is corrected, from DFT's stress, for the strain that the cell would release if the grain could swell or the boundary widen. The boundary's stiffness is the potential's.", "check_against_measurements": {"summary": "No usable free energy of one solute was found measured in any of these metals, so the checks are on others. On fourteen pairs in Cu, Ni, Al, Pt and Nb, the change between two solutes was 0.28 eV off, against 0.46 for predicting no change, and on ten in Fe it was 0.55 against 0.35, mostly since P and S were 1.1 and 0.7 eV too strong, with nearly every large change in the right direction. The measured values were about 0.6 of ours, so the error grows with the strength. Four pairs in hcp metals were checked, which is too few for a verdict. Ca and Y in Mg (−0.37 and −0.25 eV) were near the −0.32 and −0.27 that we derived from single boundaries' profiles (Mouhib 2024, whose own value from the peak is about −0.16, and Robson 2016). Co and Cr in Zr were too strong by 1.2 and 0.5 eV, against tracer diffusion's −0.07 and 0 (Corvalán Moya 2007), and the cause is unchecked. In an as-grown Ru film, which needn't be at equilibrium, one impurity that segregates in our calculation wasn't enriched at the boundaries (Wang and co-workers). Nothing checks the deepest site or the added volume, and the clean boundaries' energies, which the reports print, failed a check against hot metals, by threefold in W and Mo.", "properties": {"free energy of segregation to the boundaries": {"bar": "unchecked", "least_change_taken_as_resolved": "0.7 eV"}}, "failed": {"a clean boundary's energy": "an error in a change of 0.60 in the logarithm, against a bar of 0.30 and 0.50 for predicting no change"}}, "limits": "Three ordered boundaries stand for a polycrystal's. The sites fill independently, so solutes neither attract nor repel one another, beyond their own images 5 to 10 Å away. Whether the solute would dissolve or precipitate isn't tested. A site is set aside if the boundary rebuilds around it and stays so without the solute. In the small cell one grain can slide about 1 Å towards a solute. Such sites are kept, and their number is rough. A solute with no preference comes out near −0.05 eV, since the sites that are counted can make several monolayers. The boundaries in Ti, hcp Co and Au include twins or other boundaries of low energy, since some that are more general rebuild in the potential. r²SCAN in the DFT code gives hcp Co a fault of −75 mJ/m², against a measured 27 (Korner 1983), and magnetises Pd, which is held nonmagnetic here. The causes are unchecked. A solute with spin starts from one state in each cell, and no lower one is sought. In test cells of non-magnetic metals, of which only Cu's had a grain boundary, other starts lowered none by more than 0.13 eV, except Co in Au (0.7 eV). At the twist boundaries of Ti and hcp Co, the k-mesh lacks some of the cell's symmetry along its long axis, which the DFT code may warn of. The effect wasn't measured.", "values": [{"property": "volume that one dissolved atom adds", "value": 4.069, "unit": "Å³"}, {"property": "free energy of segregation to the boundaries", "value": -0.239, "unit": "eV"}, {"property": "segregation energy at the deepest site that was calculated", "value": -0.319, "unit": "eV"}], "free_energy_of_segregation_eV_by_kelvin": {"400": -0.239, "500": -0.247, "600": -0.257, "700": -0.269, "800": -0.282, "900": -0.295}, "report": "Co is hcp here, with a = 2.471 Å, c = 4.017 Å and a bulk modulus of 233 GPa, and is ferromagnetic, with 1.88 µB an atom.\nIn the grain, Tc (in place of one Co, 12 neighbours at 2.51–2.52 Å and the next at 3.47, +0.3 µB) changes the volume by +4.07 Å³, or +38% of one Co atom's. The learned potential PET-OMat relaxed that cell, and r²SCAN relaxed it further.\nThe energy to move one Tc from the grain to each site, without vibrations, so that a negative one attracts it. The learned potential PET-OMat picked and first relaxed these sites, and r²SCAN in the DFT code relaxed them further wherever its forces asked for that. A site's number names a place in that clean boundary, and is the same for every solute in this metal. Its count can take in other sites that are nearly alike.\n  (11-22) twin, clean 0.46 J/m² at 0 K:\n    -0.27 eV, counted as 9.9 sites/nm² (in place of one Co, 0.1 Å from site 3, with like sites only 2.48 Å apart, 12 neighbours at 2.51–2.62 Å and the next at 3.38, +0.5 µB)\n    -0.11 eV, counted as 19.8 sites/nm² (in place of one Co, 0.1 Å from site 1, with like sites only 2.31 Å apart, 11 neighbours at 2.40–2.61 Å and the next at 3.15, +0.5 µB)\n    -0.09 eV, counted as 29.7 sites/nm² (in place of one Co, 0.0 Å from site 2, with like sites only 2.46 Å apart, 12 neighbours at 2.49–2.57 Å and the next at 3.43, +0.4 µB)\n    Sites set aside, since the metal stayed rebuilt in the potential once the solute was gone: 1.\n  (10-13) twin, clean 0.31 J/m² at 0 K:\n    -0.32 eV, counted as 5.3 sites/nm² (in place of one Co, 0.1 Å from site 4, with like sites only 2.47 Å apart, 12 neighbours at 2.51–2.62 Å and the next at 3.43, +0.8 µB)\n    -0.15 eV, counted as 21.4 sites/nm² (in place of one Co, 0.0 Å from site 7, with like sites only 2.45 Å apart, 12 neighbours at 2.46–2.60 Å and the next at 3.41, +0.6 µB)\n    -0.02 eV, counted as 21.4 sites/nm² (in place of one Co, 0.0 Å from site 9, with like sites only 2.47 Å apart, 12 neighbours at 2.49–2.55 Å and the next at 3.44, +0.4 µB)\n  Σ7(0001) twist, clean 0.39 J/m² at 0 K:\n    -0.07 eV, counted as 16.2 sites/nm² (in place of one Co, 0.1 Å from site 2, with like sites only 2.35 Å apart, 13 neighbours at 2.43–3.01 Å and the next at 3.45, +0.6 µB)\n    -0.02 eV, counted as 37.8 sites/nm² (in place of one Co, 0.0 Å from site 6, with like sites only 2.42 Å apart, 12 neighbours at 2.49–2.54 Å and the next at 3.45, +0.4 µB)\n    +0.00 eV, counted as 21.6 sites/nm² (in place of one Co, 0.0 Å from site 6, with like sites only 2.42 Å apart, 12 neighbours at 2.49–2.54 Å and the next at 3.43, +0.4 µB)\n    Sites set aside, since the metal stayed rebuilt in the potential once the solute was gone: 1.\nTo the three boundaries together, at 400 K and a quarter of a monolayer, the free energy of segregation is -0.24 eV. It would be -0.21 without the vibrations and thermal expansion, which are the learned potential's, on the structures that it relaxed.\nThe isotherm gives every solute a lone atom's energy, even on neighbouring sites. If only every second one could fill where like sites are marked as close, and no site but those listed, the free energy would be -0.20 eV.", "cells": [{"cell": "clean grain", "dft_version": "0.2.0", "k_mesh": [7, 7, 5], "energy_eV": -492626.2541884353, "stress_GPa": [[-0.0817, 0.0, -0.0], [0.0, -0.0817, -0.0], [-0.0, -0.0, -0.3744]], "total_site_moment_bohr_magnetons": 180.86, "start_made_by": "the ideal lattice", "start_angstrom": {"symbols": ["Co", "Co", "Co", "Co", "Co", "Co", "Co", "Co", "Co", "Co", "Co", "Co", "Co", "Co", "Co", "Co", "Co", "Co", "Co", "Co", "Co", "Co", "Co", "Co", "Co", "Co", "Co", "Co", "Co", "Co", "Co", "Co", "Co", "Co", "Co", "Co", "Co", "Co", "Co", "Co", "Co", "Co", "Co", "Co", "Co", "Co", "Co", "Co", "Co", "Co", "Co", "Co", "Co", "Co", "Co", "Co", "Co", "Co", "Co", "Co", "Co", "Co", "Co", "Co", "Co", "Co", "Co", "Co", "Co", "Co", "Co", "Co", "Co", "Co", "Co", "Co", "Co", "Co", "Co", "Co", "Co", "Co", "Co", "Co", "Co", "Co", "Co", "Co", "Co", "Co", "Co", "Co", "Co", "Co", "Co", "Co"], "cell": [[9.8848, 0.0, 0.0], [-4.9424, 8.560488, 0.0], [0.0, 0.0, 12.0507]], "positions": [[0.0, 0.0, 0.0], [0.0, 1.426748, 2.00845], [0.0, 0.0, 4.0169], [0.0, 1.426748, 6.02535], [0.0, 0.0, 8.0338], [0.0, 1.426748, 10.04225], [-1.2356, 2.140122, 0.0], [-1.2356, 3.56687, 2.00845], [-1.2356, 2.140122, 4.0169], [-1.2356, 3.56687, 6.02535], [-1.2356, 2.140122, 8.0338], [-1.2356, 3.56687, 10.04225], [-2.4712, 4.280244, 0.0], [-2.4712, 5.706992, 2.00845], [-2.4712, 4.280244, 4.0169], [-2.4712, 5.706992, 6.02535], [-2.4712, 4.280244, 8.0338], [-2.4712, 5.706992, 10.04225], [-3.7068, 6.420366, 0.0], [-3.7068, 7.847114, 2.00845], [-3.7068, 6.420366, 4.0169], [-3.7068, 7.847114, 6.02535], [-3.7068, 6.420366, 8.0338], [-3.7068, 7.847114, 10.04225], [2.4712, 0.0, 0.0], [2.4712, 1.426748, 2.00845], [2.4712, 0.0, 4.0169], [2.4712, 1.426748, 6.02535], [2.4712, 0.0, 8.0338], [2.4712, 1.426748, 10.04225], [1.2356, 2.140122, 0.0], [1.2356, 3.56687, 2.00845], [1.2356, 2.140122, 4.0169], [1.2356, 3.56687, 6.02535], [1.2356, 2.140122, 8.0338], [1.2356, 3.56687, 10.04225], [0.0, 4.280244, 0.0], [0.0, 5.706992, 2.00845], [0.0, 4.280244, 4.0169], [0.0, 5.706992, 6.02535], [0.0, 4.280244, 8.0338], [0.0, 5.706992, 10.04225], [-1.2356, 6.420366, 0.0], [-1.2356, 7.847114, 2.00845], [-1.2356, 6.420366, 4.0169], [-1.2356, 7.847114, 6.02535], [-1.2356, 6.420366, 8.0338], [-1.2356, 7.847114, 10.04225], [4.9424, 0.0, 0.0], [4.9424, 1.426748, 2.00845], [4.9424, 0.0, 4.0169], [4.9424, 1.426748, 6.02535], [4.9424, 0.0, 8.0338], [4.9424, 1.426748, 10.04225], [3.7068, 2.140122, 0.0], [3.7068, 3.56687, 2.00845], [3.7068, 2.140122, 4.0169], [3.7068, 3.56687, 6.02535], [3.7068, 2.140122, 8.0338], [3.7068, 3.56687, 10.04225], [2.4712, 4.280244, 0.0], [2.4712, 5.706992, 2.00845], [2.4712, 4.280244, 4.0169], [2.4712, 5.706992, 6.02535], [2.4712, 4.280244, 8.0338], [2.4712, 5.706992, 10.04225], [1.2356, 6.420366, 0.0], [1.2356, 7.847114, 2.00845], [1.2356, 6.420366, 4.0169], [1.2356, 7.847114, 6.02535], [1.2356, 6.420366, 8.0338], [1.2356, 7.847114, 10.04225], [7.4136, 0.0, 0.0], [7.4136, 1.426748, 2.00845], [7.4136, 0.0, 4.0169], [7.4136, 1.426748, 6.02535], [7.4136, 0.0, 8.0338], [7.4136, 1.426748, 10.04225], [6.178, 2.140122, 0.0], [6.178, 3.56687, 2.00845], [6.178, 2.140122, 4.0169], [6.178, 3.56687, 6.02535], [6.178, 2.140122, 8.0338], [6.178, 3.56687, 10.04225], [4.9424, 4.280244, 0.0], [4.9424, 5.706992, 2.00845], [4.9424, 4.280244, 4.0169], [4.9424, 5.706992, 6.02535], [4.9424, 4.280244, 8.0338], [4.9424, 5.706992, 10.04225], [3.7068, 6.420366, 0.0], [3.7068, 7.847114, 2.00845], [3.7068, 6.420366, 4.0169], [3.7068, 7.847114, 6.02535], [3.7068, 6.420366, 8.0338], [3.7068, 7.847114, 10.04225]]}, "relaxed_by_dft_angstrom": {"symbols": ["Co", "Co", "Co", "Co", "Co", "Co", "Co", "Co", "Co", "Co", "Co", "Co", "Co", "Co", "Co", "Co", "Co", "Co", "Co", "Co", "Co", "Co", "Co", "Co", "Co", "Co", "Co", "Co", "Co", "Co", "Co", "Co", "Co", "Co", "Co", "Co", "Co", "Co", "Co", "Co", "Co", "Co", "Co", "Co", "Co", "Co", "Co", "Co", "Co", "Co", "Co", "Co", "Co", "Co", "Co", "Co", "Co", "Co", "Co", "Co", "Co", "Co", "Co", "Co", "Co", "Co", "Co", "Co", "Co", "Co", "Co", "Co", "Co", "Co", "Co", "Co", "Co", "Co", "Co", "Co", "Co", "Co", "Co", "Co", "Co", "Co", "Co", "Co", "Co", "Co", "Co", "Co", "Co", "Co", "Co", "Co"], "cell": [[9.8848, 0.0, 0.0], [-4.9424, 8.560488, 0.0], [0.0, 0.0, 12.0507]], "positions": [[-0.0, 0.0, -0.0], [-0.0, 1.426748, 2.00845], [-0.0, 0.0, 4.0169], [-0.0, 1.426748, 6.02535], [-0.0, 0.0, 8.0338], [-0.0, 1.426748, 10.04225], [-1.2356, 2.140122, -0.0], [-1.2356, 3.56687, 2.00845], [-1.2356, 2.140122, 4.0169], [-1.2356, 3.56687, 6.02535], [-1.2356, 2.140122, 8.0338], [-1.2356, 3.56687, 10.04225], [-2.4712, 4.280244, -0.0], [-2.4712, 5.706992, 2.00845], [-2.4712, 4.280244, 4.0169], [-2.4712, 5.706992, 6.02535], [-2.4712, 4.280244, 8.0338], [-2.4712, 5.706992, 10.04225], [-3.7068, 6.420366, -0.0], [-3.7068, 7.847114, 2.00845], [-3.7068, 6.420366, 4.0169], [-3.7068, 7.847114, 6.02535], [-3.7068, 6.420366, 8.0338], [-3.7068, 7.847114, 10.04225], [2.4712, 0.0, -0.0], [2.4712, 1.426748, 2.00845], [2.4712, 0.0, 4.0169], [2.4712, 1.426748, 6.02535], [2.4712, 0.0, 8.0338], [2.4712, 1.426748, 10.04225], [1.2356, 2.140122, -0.0], [1.2356, 3.56687, 2.00845], [1.2356, 2.140122, 4.0169], [1.2356, 3.56687, 6.02535], [1.2356, 2.140122, 8.0338], [1.2356, 3.56687, 10.04225], [-0.0, 4.280244, -0.0], [-0.0, 5.706992, 2.00845], [-0.0, 4.280244, 4.0169], [-0.0, 5.706992, 6.02535], [-0.0, 4.280244, 8.0338], [-0.0, 5.706992, 10.04225], [-1.2356, 6.420366, -0.0], [-1.2356, 7.847114, 2.00845], [-1.2356, 6.420366, 4.0169], [-1.2356, 7.847114, 6.02535], [-1.2356, 6.420366, 8.0338], [-1.2356, 7.847114, 10.04225], [4.9424, 0.0, -0.0], [4.9424, 1.426748, 2.00845], [4.9424, 0.0, 4.0169], [4.9424, 1.426748, 6.02535], [4.9424, 0.0, 8.0338], [4.9424, 1.426748, 10.04225], [3.7068, 2.140122, -0.0], [3.7068, 3.56687, 2.00845], [3.7068, 2.140122, 4.0169], [3.7068, 3.56687, 6.02535], [3.7068, 2.140122, 8.0338], [3.7068, 3.56687, 10.04225], [2.4712, 4.280244, -0.0], [2.4712, 5.706992, 2.00845], [2.4712, 4.280244, 4.0169], [2.4712, 5.706992, 6.02535], [2.4712, 4.280244, 8.0338], [2.4712, 5.706992, 10.04225], [1.2356, 6.420366, -0.0], [1.2356, 7.847114, 2.00845], [1.2356, 6.420366, 4.0169], [1.2356, 7.847114, 6.02535], [1.2356, 6.420366, 8.0338], [1.2356, 7.847114, 10.04225], [7.4136, 0.0, -0.0], [7.4136, 1.426748, 2.00845], [7.4136, 0.0, 4.0169], [7.4136, 1.426748, 6.02535], [7.4136, 0.0, 8.0338], [7.4136, 1.426748, 10.04225], [6.178, 2.140122, -0.0], [6.178, 3.56687, 2.00845], [6.178, 2.140122, 4.0169], [6.178, 3.56687, 6.02535], [6.178, 2.140122, 8.0338], [6.178, 3.56687, 10.04225], [4.9424, 4.280244, -0.0], [4.9424, 5.706992, 2.00845], [4.9424, 4.280244, 4.0169], [4.9424, 5.706992, 6.02535], [4.9424, 4.280244, 8.0338], [4.9424, 5.706992, 10.04225], [3.7068, 6.420366, -0.0], [3.7068, 7.847114, 2.00845], [3.7068, 6.420366, 4.0169], [3.7068, 7.847114, 6.02535], [3.7068, 6.420366, 8.0338], [3.7068, 7.847114, 10.04225]]}}, {"cell": "grain with one Tc", "site": "in place of one Co, 12 neighbours at 2.51–2.52 Å and the next at 3.47, +0.3 µB", "energy_from_the_grain_eV": 0.0, "dft_version": "0.2.0", "k_mesh": [7, 7, 5], "energy_eV": -492903.2586171061, "stress_GPa": [[-0.9855, 0.0, -0.0], [0.0, -0.9855, -0.0], [-0.0, -0.0, -1.3513]], "total_site_moment_bohr_magnetons": 178.39, "start_made_by": "relaxation in the learned potential PET-OMat", "start_angstrom": {"symbols": ["Tc", "Co", "Co", "Co", "Co", "Co", "Co", "Co", "Co", "Co", "Co", "Co", "Co", "Co", "Co", "Co", "Co", "Co", "Co", "Co", "Co", "Co", "Co", "Co", "Co", "Co", "Co", "Co", "Co", "Co", "Co", "Co", "Co", "Co", "Co", "Co", "Co", "Co", "Co", "Co", "Co", "Co", "Co", "Co", "Co", "Co", "Co", "Co", "Co", "Co", "Co", "Co", "Co", "Co", "Co", "Co", "Co", "Co", "Co", "Co", "Co", "Co", "Co", "Co", "Co", "Co", "Co", "Co", "Co", "Co", "Co", "Co", "Co", "Co", "Co", "Co", "Co", "Co", "Co", "Co", "Co", "Co", "Co", "Co", "Co", "Co", "Co", "Co", "Co", "Co", "Co", "Co", "Co", "Co", "Co", "Co"], "cell": [[9.8848, 0.0, 0.0], [-4.9424, 8.560488, 0.0], [0.0, 0.0, 12.0507]], "positions": [[0.000944, 0.003896, 0.004883], [0.000944, 1.449245, 2.033428], [0.000944, 0.003896, 4.016785], [0.000944, 1.4298, 6.030233], [0.000944, 0.003896, 8.043682], [0.000944, 1.449245, 10.027038], [-1.247544, 2.169638, 0.004883], [-1.23515, 3.573533, 2.017063], [-1.238087, 2.144707, 4.02742], [-1.23468, 3.571606, 6.030233], [-1.238087, 2.144707, 8.033046], [-1.23515, 3.573533, 10.043403], [-2.468662, 4.285061, 0.004883], [-2.468107, 5.709077, 2.017063], [-2.471042, 4.283687, 4.022438], [-2.469541, 5.710447, 6.030233], [-2.471042, 4.283687, 8.038028], [-2.468107, 5.709077, 10.043403], [-3.690112, 6.400291, 0.004883], [-3.689748, 7.84171, 2.033428], [-3.706975, 6.420946, 4.02742], [-3.706587, 7.851432, 6.030233], [-3.706975, 6.420946, 8.033046], [-3.689748, 7.84171, 10.027038], [2.500776, 0.002248, 0.004883], [2.467968, 1.428233, 2.008259], [2.474456, 0.006524, 4.02742], [2.474071, 1.431757, 6.030233], [2.474456, 0.006524, 8.033046], [2.467968, 1.428233, 10.052207], [1.249432, 2.169638, 0.004883], [1.237038, 3.573533, 2.017063], [1.239975, 2.144707, 4.02742], [1.236569, 3.571606, 6.030233], [1.239975, 2.144707, 8.033046], [1.237038, 3.573533, 10.043403], [0.000944, 4.284714, 0.004883], [0.000944, 5.710888, 2.014142], [0.000944, 4.284221, 4.023383], [0.000944, 5.710888, 6.030233], [0.000944, 4.284221, 8.037083], [0.000944, 5.710888, 10.046324], [-1.234159, 6.423975, 0.004883], [-1.232013, 7.850055, 2.017063], [-1.234586, 6.424222, 4.023383], [-1.233916, 7.850612, 6.030233], [-1.234586, 6.424222, 8.037083], [-1.232013, 7.850055, 10.043403], [4.943344, 0.002056, 0.004883], [4.943344, 1.429465, 2.011621], [4.943344, 0.004804, 4.022438], [4.943344, 1.431322, 6.030233], [4.943344, 0.004804, 8.038028], [4.943344, 1.429465, 10.048845], [3.709524, 2.145046, 0.004883], [3.706723, 3.571356, 2.011621], [3.708315, 2.144348, 4.019307], [3.708331, 3.570427, 6.030233], [3.708315, 2.144348, 8.041159], [3.706723, 3.571356, 10.048845], [2.47055, 4.285061, 0.004883], [2.469995, 5.709077, 2.017063], [2.47293, 4.283687, 4.022438], [2.471429, 5.710447, 6.030233], [2.47293, 4.283687, 8.038028], [2.469995, 5.709077, 10.043403], [1.236047, 6.423975, 0.004883], [1.233901, 7.850055, 2.017063], [1.236474, 6.424222, 4.023383], [1.235804, 7.850612, 6.030233], [1.236474, 6.424222, 8.037083], [1.233901, 7.850055, 10.043403], [7.385912, 0.002248, 0.004883], [7.41872, 1.428233, 2.008259], [7.412232, 0.006524, 4.02742], [7.412618, 1.431757, 6.030233], [7.412232, 0.006524, 8.033046], [7.41872, 1.428233, 10.052207], [6.177164, 2.145046, 0.004883], [6.179966, 3.571356, 2.011621], [6.178373, 2.144348, 4.019307], [6.178357, 3.570427, 6.030233], [6.178373, 2.144348, 8.041159], [6.179966, 3.571356, 10.048845], [4.943344, 4.282085, 0.004883], [4.943344, 5.715711, 2.008259], [4.943344, 4.283481, 4.019307], [4.943344, 5.708664, 6.030233], [4.943344, 4.283481, 8.041159], [4.943344, 5.715711, 10.052207], [3.692001, 6.400291, 0.004883], [3.691636, 7.84171, 2.033428], [3.708863, 6.420946, 4.02742], [3.708475, 7.851432, 6.030233], [3.708863, 6.420946, 8.033046], [3.691636, 7.84171, 10.027038]]}, "relaxed_by_dft_angstrom": {"symbols": ["Tc", "Co", "Co", "Co", "Co", "Co", "Co", "Co", "Co", "Co", "Co", "Co", "Co", "Co", "Co", "Co", "Co", "Co", "Co", "Co", "Co", "Co", "Co", "Co", "Co", "Co", "Co", "Co", "Co", "Co", "Co", "Co", "Co", "Co", "Co", "Co", "Co", "Co", "Co", "Co", "Co", "Co", "Co", "Co", "Co", "Co", "Co", "Co", "Co", "Co", "Co", "Co", "Co", "Co", "Co", "Co", "Co", "Co", "Co", "Co", "Co", "Co", "Co", "Co", "Co", "Co", "Co", "Co", "Co", "Co", "Co", "Co", "Co", "Co", "Co", "Co", "Co", "Co", "Co", "Co", "Co", "Co", "Co", "Co", "Co", "Co", "Co", "Co", "Co", "Co", "Co", "Co", "Co", "Co", "Co", "Co"], "cell": [[9.8848, 0.0, 0.0], [-4.9424, 8.560488, 0.0], [0.0, 0.0, 12.0507]], "positions": [[0.000944, 0.003896, 0.004883], [0.000944, 1.45637, 2.054135], [0.000944, 0.003896, 4.015157], [0.000944, 1.432126, 6.030233], [0.000944, 0.003896, 8.045309], [0.000944, 1.45637, 10.006331], [-1.251713, 2.185832, 0.004883], [-1.236092, 3.5776, 2.019286], [-1.240635, 2.147596, 4.034837], [-1.233784, 3.574142, 6.030233], [-1.240635, 2.147596, 8.025629], [-1.236092, 3.5776, 10.04118], [-2.469184, 4.284759, 0.004883], [-2.465056, 5.706228, 2.019286], [-2.472063, 4.283097, 4.026939], [-2.466897, 5.709955, 6.030233], [-2.472063, 4.283097, 8.033527], [-2.465056, 5.706228, 10.04118], [-3.678173, 6.388584, 0.004883], [-3.683577, 7.838148, 2.054135], [-3.705747, 6.417295, 4.034837], [-3.704573, 7.850269, 6.030233], [-3.705747, 6.417295, 8.025629], [-3.683577, 7.838148, 10.006331], [2.516884, -0.002238, 0.004883], [2.463704, 1.425771, 2.000984], [2.478232, 0.007286, 4.034837], [2.474872, 1.432219, 6.030233], [2.478232, 0.007286, 8.025629], [2.463704, 1.425771, 10.059482], [1.253601, 2.185832, 0.004883], [1.237981, 3.5776, 2.019286], [1.242524, 2.147596, 4.034837], [1.235672, 3.574142, 6.030233], [1.242524, 2.147596, 8.025629], [1.237981, 3.5776, 10.04118], [0.000944, 4.29316, 0.004883], [0.000944, 5.710888, 2.021841], [0.000944, 4.28243, 4.02497], [0.000944, 5.710888, 6.030233], [0.000944, 4.28243, 8.035496], [0.000944, 5.710888, 10.038625], [-1.226845, 6.419753, 0.004883], [-1.22802, 7.848838, 2.019286], [-1.236137, 6.425118, 4.02497], [-1.232168, 7.848568, 6.030233], [-1.236137, 6.425118, 8.035496], [-1.22802, 7.848838, 10.04118], [4.943344, 0.002659, 0.004883], [4.943344, 1.429884, 2.015492], [4.943344, 0.005983, 4.026939], [4.943344, 1.432878, 6.030233], [4.943344, 0.005983, 8.033527], [4.943344, 1.429884, 10.044974], [3.714226, 2.147761, 0.004883], [3.707086, 3.571146, 2.015492], [3.708183, 2.144272, 4.01571], [3.709679, 3.569649, 6.030233], [3.708183, 2.144272, 8.044756], [3.707086, 3.571146, 10.044974], [2.471072, 4.284759, 0.004883], [2.466944, 5.706228, 2.019286], [2.473951, 4.283097, 4.026939], [2.468785, 5.709955, 6.030233], [2.473951, 4.283097, 8.033527], [2.466944, 5.706228, 10.04118], [1.228733, 6.419753, 0.004883], [1.229908, 7.848838, 2.019286], [1.238025, 6.425118, 4.02497], [1.234056, 7.848568, 6.030233], [1.238025, 6.425118, 8.035496], [1.229908, 7.848838, 10.04118], [7.369804, -0.002238, 0.004883], [7.422984, 1.425771, 2.000984], [7.408456, 0.007286, 4.034837], [7.411816, 1.432219, 6.030233], [7.408456, 0.007286, 8.025629], [7.422984, 1.425771, 10.059482], [6.172462, 2.147761, 0.004883], [6.179602, 3.571146, 2.015492], [6.178505, 2.144272, 4.01571], [6.177009, 3.569649, 6.030233], [6.178505, 2.144272, 8.044756], [6.179602, 3.571146, 10.044974], [4.943344, 4.276655, 0.004883], [4.943344, 5.720634, 2.000984], [4.943344, 4.283633, 4.01571], [4.943344, 5.707738, 6.030233], [4.943344, 4.283633, 8.044756], [4.943344, 5.720634, 10.059482], [3.680061, 6.388584, 0.004883], [3.685465, 7.838148, 2.054135], [3.707635, 6.417295, 4.034837], [3.706461, 7.850269, 6.030233], [3.707635, 6.417295, 8.025629], [3.685465, 7.838148, 10.006331]]}}, {"cell": "clean (11-22) twin boundary", "dft_version": "0.2.0", "k_mesh": [5, 5, 2], "energy_eV": -410519.5424346271, "stress_GPa": [[1.3604, -0.0, -0.0], [-0.0, 0.4799, -0.1752], [-0.0, -0.1752, 0.0908]], "total_site_moment_bohr_magnetons": 152.52, "start_made_by": "relaxation in the learned potential PET-OMat", "start_angstrom": {"symbols": ["Co", "Co", "Co", "Co", "Co", "Co", "Co", "Co", "Co", "Co", "Co", "Co", "Co", "Co", "Co", "Co", "Co", "Co", "Co", "Co", "Co", "Co", "Co", "Co", "Co", "Co", "Co", "Co", "Co", "Co", "Co", "Co", "Co", "Co", "Co", "Co", "Co", "Co", "Co", "Co", "Co", "Co", "Co", "Co", "Co", "Co", "Co", "Co", "Co", "Co", "Co", "Co", "Co", "Co", "Co", "Co", "Co", "Co", "Co", "Co", "Co", "Co", "Co", "Co", "Co", "Co", "Co", "Co", "Co", "Co", "Co", "Co", "Co", "Co", "Co", "Co", "Co", "Co", "Co", "Co"], "cell": [[4.280244, 4.716176, -0.0], [-4.280244, 4.716176, -0.0], [0.0, 0.786029, 21.322806]], "positions": [[0.723944, 2.575243, 16.57412], [1.429356, 4.933331, 16.57412], [-1.423323, 6.639956, 17.659697], [-0.703622, 8.998044, 17.659697], [-3.556902, 5.983425, 18.693677], [1.429957, 3.625337, 18.693677], [2.86173, 5.321001, 19.757704], [-0.70843, 7.679089, 19.757704], [0.722395, 4.665199, 20.803039], [-2.849339, 7.023287, 20.803039], [2.862517, 3.218918, 0.538792], [-0.709217, 5.577006, 0.538792], [0.721608, 2.563116, 1.584127], [-2.848552, 4.921204, 1.584127], [-1.41678, 6.616868, 2.648154], [3.570079, 4.25878, 2.648154], [0.716799, 1.244161, 3.682134], [1.4365, 3.602249, 3.682134], [-1.416178, 5.308874, 4.767712], [-0.710766, 7.666962, 4.767712], [3.580911, 5.60091, 15.579038], [-1.427612, 7.958998, 15.579038], [0.703545, 3.863299, 14.423604], [-2.830489, 6.221387, 14.423604], [-1.425213, 7.945922, 13.262714], [-0.701731, 5.587834, 13.262714], [0.724181, 2.568097, 12.275909], [1.429119, 4.926185, 12.275909], [-1.421159, 6.626844, 11.177672], [-0.705785, 8.984932, 11.177672], [0.718963, 1.257273, 10.164159], [1.434337, 3.615361, 10.164159], [-1.415941, 5.31602, 9.065922], [-0.711003, 7.674108, 9.065922], [0.714909, 4.65437, 8.079118], [1.438391, 2.296283, 8.079118], [2.843667, 4.020818, 6.918227], [-0.690367, 6.378906, 6.918227], [1.440789, 2.283207, 5.762793], [-3.567734, 4.641295, 5.762793], [0.723944, 7.291419, 16.57412], [-2.850888, 4.933331, 16.57412], [2.856921, 6.639956, 17.659697], [-0.703622, 4.281868, 17.659697], [0.723342, 5.983425, 18.693677], [1.429957, 8.341513, 18.693677], [-1.418514, 5.321001, 19.757704], [-0.70843, 2.962913, 19.757704], [0.722395, 9.381375, 20.803039], [1.430905, 7.023287, 20.803039], [-1.417727, 3.218918, 0.538792], [-0.709217, 0.86083, 0.538792], [0.721608, 7.279292, 1.584127], [1.431692, 4.921204, 1.584127], [-1.41678, 1.900692, 2.648154], [-0.710165, 4.25878, 2.648154], [0.716799, 5.960337, 3.682134], [-2.843743, 3.602249, 3.682134], [2.864065, 5.308874, 4.767712], [-0.710766, 2.950786, 4.767712], [-0.699333, 5.60091, 15.579038], [-1.427612, 3.242822, 15.579038], [0.703545, 8.579475, 14.423604], [1.449755, 6.221387, 14.423604], [-1.425213, 3.229747, 13.262714], [3.578513, 5.587834, 13.262714], [0.724181, 7.284273, 12.275909], [-2.851125, 4.926185, 12.275909], [2.859085, 6.626844, 11.177672], [-0.705785, 4.268756, 11.177672], [0.718963, 5.973449, 10.164159], [-2.845907, 3.615361, 10.164159], [2.864303, 5.31602, 9.065922], [-0.711003, 2.957932, 9.065922], [-3.565335, 4.65437, 8.079118], [1.438391, 7.012458, 8.079118], [-1.436577, 4.020818, 6.918227], [-0.690367, 1.66273, 6.918227], [1.440789, 6.999383, 5.762793], [0.71251, 4.641295, 5.762793]]}, "relaxed_by_dft_angstrom": {"symbols": ["Co", "Co", "Co", "Co", "Co", "Co", "Co", "Co", "Co", "Co", "Co", "Co", "Co", "Co", "Co", "Co", "Co", "Co", "Co", "Co", "Co", "Co", "Co", "Co", "Co", "Co", "Co", "Co", "Co", "Co", "Co", "Co", "Co", "Co", "Co", "Co", "Co", "Co", "Co", "Co", "Co", "Co", "Co", "Co", "Co", "Co", "Co", "Co", "Co", "Co", "Co", "Co", "Co", "Co", "Co", "Co", "Co", "Co", "Co", "Co", "Co", "Co", "Co", "Co", "Co", "Co", "Co", "Co", "Co", "Co", "Co", "Co", "Co", "Co", "Co", "Co", "Co", "Co", "Co", "Co"], "cell": [[4.280244, 4.716176, 0.0], [-4.280244, 4.716176, 0.0], [0.0, 0.786029, 21.322806]], "positions": [[0.732962, 2.529974, 16.562484], [1.420337, 4.888062, 16.562484], [-1.426936, 6.599823, 17.658093], [-0.700009, 8.957911, 17.658093], [-3.56011, 5.962594, 18.68955], [1.433165, 3.604506, 18.68955], [2.861705, 5.31477, 19.758347], [-0.708406, 7.672858, 19.758347], [0.724321, 4.660887, 20.80102], [-2.851266, 7.018975, 20.80102], [2.864443, 3.22323, 0.540811], [-0.711144, 5.581318, 0.540811], [0.721583, 2.569347, 1.583484], [-2.848528, 4.927435, 1.583484], [-1.419988, 6.637699, 2.652281], [3.573287, 4.279611, 2.652281], [0.713186, 1.284294, 3.683738], [1.440113, 3.642382, 3.683738], [-1.40716, 5.354143, 4.779347], [-0.719785, 7.712231, 4.779347], [3.563577, 5.572901, 15.574572], [-1.410278, 7.930989, 15.574572], [0.697778, 3.814383, 14.421093], [-2.824722, 6.172471, 14.421093], [-1.410593, 7.943969, 13.262418], [-0.716351, 5.585881, 13.262418], [0.733114, 2.537089, 12.284213], [1.420186, 4.895177, 12.284213], [-1.429402, 6.611504, 11.176826], [-0.697543, 8.969592, 11.176826], [0.71072, 1.272613, 10.165005], [1.442579, 3.630701, 10.165005], [-1.407008, 5.347028, 9.057618], [-0.719936, 7.705116, 9.057618], [0.729529, 4.656324, 8.079413], [1.423771, 2.298236, 8.079413], [2.8379, 4.069734, 6.920738], [-0.6846, 6.427822, 6.920738], [1.423455, 2.311216, 5.76726], [-3.5504, 4.669304, 5.76726], [0.732962, 7.24615, 16.562484], [-2.859907, 4.888062, 16.562484], [2.853308, 6.599823, 17.658093], [-0.700009, 4.241735, 17.658093], [0.720134, 5.962594, 18.68955], [1.433165, 8.320682, 18.68955], [-1.418539, 5.31477, 19.758347], [-0.708406, 2.956682, 19.758347], [0.724321, 9.377063, 20.80102], [1.428978, 7.018975, 20.80102], [-1.415801, 3.22323, 0.540811], [-0.711144, 0.865142, 0.540811], [0.721583, 7.285523, 1.583484], [1.431716, 4.927435, 1.583484], [-1.419988, 1.921523, 2.652281], [-0.706957, 4.279611, 2.652281], [0.713186, 6.00047, 3.683738], [-2.840131, 3.642382, 3.683738], [2.873084, 5.354143, 4.779347], [-0.719785, 2.996055, 4.779347], [-0.716667, 5.572901, 15.574572], [-1.410278, 3.214813, 15.574572], [0.697778, 8.530559, 14.421093], [1.455522, 6.172471, 14.421093], [-1.410593, 3.227793, 13.262418], [3.563893, 5.585881, 13.262418], [0.733114, 7.253265, 12.284213], [-2.860058, 4.895177, 12.284213], [2.850842, 6.611504, 11.176826], [-0.697543, 4.253416, 11.176826], [0.71072, 5.988789, 10.165005], [-2.837665, 3.630701, 10.165005], [2.873236, 5.347028, 9.057618], [-0.719936, 2.98894, 9.057618], [-3.550715, 4.656324, 8.079413], [1.423771, 7.014412, 8.079413], [-1.442344, 4.069734, 6.920738], [-0.6846, 1.711646, 6.920738], [1.423455, 7.027392, 5.76726], [0.729844, 4.669304, 5.76726]]}}, {"cell": "(11-22) twin boundary with one Tc", "site": "in place of one Co, 0.1 Å from site 3, with like sites only 2.48 Å apart, 12 neighbours at 2.51–2.62 Å and the next at 3.38, +0.5 µB", "energy_from_the_grain_eV": -0.272, "dft_version": "0.2.0", "k_mesh": [5, 5, 2], "energy_eV": -410796.82129656983, "stress_GPa": [[0.0612, -0.2871, -0.0119], [-0.2871, -0.4649, 0.0135], [-0.0119, 0.0135, -0.9025]], "total_site_moment_bohr_magnetons": 150.55, "start_made_by": "relaxation in the learned potential PET-OMat", "start_angstrom": {"symbols": ["Co", "Co", "Co", "Co", "Co", "Co", "Co", "Co", "Co", "Co", "Co", "Co", "Co", "Co", "Co", "Co", "Co", "Co", "Co", "Co", "Co", "Co", "Co", "Co", "Co", "Co", "Co", "Co", "Co", "Co", "Co", "Co", "Co", "Co", "Co", "Co", "Co", "Co", "Co", "Co", "Co", "Co", "Co", "Co", "Co", "Co", "Co", "Co", "Co", "Co", "Co", "Co", "Co", "Co", "Co", "Co", "Co", "Co", "Co", "Co", "Co", "Co", "Co", "Tc", "Co", "Co", "Co", "Co", "Co", "Co", "Co", "Co", "Co", "Co", "Co", "Co", "Co", "Co", "Co", "Co"], "cell": [[4.280244, 4.716176, 0.0], [-4.280244, 4.716176, 0.0], [0.0, 0.786029, 21.322806]], "positions": [[0.745979, 2.527251, 16.578074], [1.420144, 4.877624, 16.594597], [-1.422005, 6.600459, 17.671983], [-0.700373, 8.961731, 17.673055], [-3.558057, 5.961823, 18.703614], [1.43655, 3.600012, 18.708377], [2.863521, 5.314598, 19.770021], [-0.703432, 7.674216, 19.770809], [0.726079, 4.660209, 20.813468], [-2.847921, 7.018386, 20.813449], [2.86661, 3.223613, 0.549973], [-0.708047, 5.581978, 0.550356], [0.723706, 2.568901, 1.591972], [-2.845252, 4.927201, 1.59238], [-1.417834, 6.637437, 2.658995], [3.576312, 4.279491, 2.658436], [0.71517, 1.283564, 3.689463], [1.443518, 3.641956, 3.687921], [-1.404761, 5.35421, 4.783151], [-0.716744, 7.713024, 4.782429], [3.589786, 5.567621, 15.590397], [-1.40139, 7.938077, 15.580577], [0.673369, 3.784067, 14.425946], [-2.81121, 6.165062, 14.42598], [-1.401396, 7.95857, 13.266855], [-0.735788, 5.588014, 13.252848], [0.746905, 2.540438, 12.279402], [1.421303, 4.890121, 12.26149], [-1.424398, 6.619144, 11.172717], [-0.696945, 8.97966, 11.171359], [0.713412, 1.278687, 10.161999], [1.446395, 3.632587, 10.155203], [-1.402773, 5.355308, 9.055531], [-0.714606, 7.713244, 9.055153], [0.731859, 4.662321, 8.077108], [1.427107, 2.302898, 8.077175], [2.839885, 4.073253, 6.922156], [-0.680694, 6.431246, 6.920468], [1.426993, 2.310261, 5.768108], [-3.548235, 4.667122, 5.768873], [0.72695, 7.254391, 16.595782], [-2.853403, 4.881702, 16.582994], [2.855569, 6.600959, 17.661716], [-0.693085, 4.243926, 17.677576], [0.724906, 5.962527, 18.705457], [1.438471, 8.321886, 18.708132], [-1.415386, 5.316425, 19.770857], [-0.706011, 2.955311, 19.770297], [0.726634, 9.37738, 20.813159], [1.432347, 7.018567, 20.812798], [-1.413727, 3.223171, 0.550551], [-0.707959, 0.865733, 0.550313], [0.723766, 7.285162, 1.591811], [1.434886, 4.927438, 1.591471], [-1.41777, 1.920977, 2.659024], [-0.703853, 4.279611, 2.658396], [0.715113, 5.999635, 3.68888], [-2.836654, 3.642207, 3.688077], [2.875656, 5.353915, 4.783039], [-0.716755, 2.997007, 4.782224], [-0.737001, 5.567754, 15.59334], [-1.390486, 3.224258, 15.596359], [0.710528, 8.553385, 14.426001], [1.458466, 6.172204, 14.425765], [-1.391193, 3.244417, 13.250195], [3.592033, 5.587549, 13.254764], [0.72683, 7.266941, 12.260613], [-2.852689, 4.894027, 12.273608], [2.853251, 6.619491, 11.183508], [-0.689216, 4.261975, 11.166932], [0.716849, 5.99571, 10.159078], [-2.831555, 3.638134, 10.155634], [2.875559, 5.353493, 9.056432], [-0.717582, 2.993888, 9.055369], [-3.54769, 4.664361, 8.077911], [1.426317, 7.020544, 8.076503], [-1.440387, 4.072826, 6.92167], [-0.680735, 1.714767, 6.920663], [1.427271, 7.025814, 5.767676], [0.732029, 4.66743, 5.768578]]}, "relaxed_by_dft_angstrom": {"symbols": ["Co", "Co", "Co", "Co", "Co", "Co", "Co", "Co", "Co", "Co", "Co", "Co", "Co", "Co", "Co", "Co", "Co", "Co", "Co", "Co", "Co", "Co", "Co", "Co", "Co", "Co", "Co", "Co", "Co", "Co", "Co", "Co", "Co", "Co", "Co", "Co", "Co", "Co", "Co", "Co", "Co", "Co", "Co", "Co", "Co", "Co", "Co", "Co", "Co", "Co", "Co", "Co", "Co", "Co", "Co", "Co", "Co", "Co", "Co", "Co", "Co", "Co", "Co", "Tc", "Co", "Co", "Co", "Co", "Co", "Co", "Co", "Co", "Co", "Co", "Co", "Co", "Co", "Co", "Co", "Co"], "cell": [[4.280244, 4.716176, 0.0], [-4.280244, 4.716176, 0.0], [0.0, 0.786029, 21.322806]], "positions": [[0.752815, 2.52082, 16.59096], [1.417965, 4.856626, 16.618793], [-1.417255, 6.582874, 17.678673], [-0.699909, 8.94628, 17.690908], [-3.556687, 5.957077, 18.708331], [1.440081, 3.596773, 18.724702], [2.86215, 5.315773, 19.781505], [-0.704042, 7.665758, 19.778213], [0.722712, 4.655673, 20.817261], [-2.84699, 7.010679, 20.819616], [2.861461, 3.225416, 0.555088], [-0.706678, 5.586963, 0.557496], [0.719957, 2.574376, 1.593422], [-2.843926, 4.932523, 1.594419], [-1.424964, 6.641433, 2.659768], [3.577892, 4.282816, 2.657928], [0.708929, 1.297281, 3.689657], [1.443906, 3.657539, 3.689831], [-1.408686, 5.368533, 4.783691], [-0.718046, 7.727213, 4.781696], [3.62487, 5.549662, 15.609891], [-1.394998, 7.94449, 15.587775], [0.661074, 3.726005, 14.428967], [-2.805333, 6.152541, 14.428607], [-1.398869, 7.994157, 13.261305], [-0.748875, 5.607737, 13.244959], [0.754627, 2.546482, 12.268239], [1.414038, 4.883442, 12.235727], [-1.421979, 6.609336, 11.162366], [-0.697832, 8.971425, 11.153816], [0.713198, 1.282861, 10.15797], [1.448789, 3.637903, 10.137902], [-1.403504, 5.35477, 9.038446], [-0.720916, 7.711752, 9.043813], [0.729262, 4.652175, 8.074746], [1.424447, 2.288598, 8.071044], [2.833821, 4.088041, 6.913905], [-0.679996, 6.44874, 6.91429], [1.42618, 2.327522, 5.760775], [-3.552695, 4.683747, 5.764486], [0.727646, 7.260094, 16.611002], [-2.847591, 4.86288, 16.588179], [2.851484, 6.582044, 17.659002], [-0.69316, 4.225945, 17.692764], [0.720714, 5.960362, 18.717116], [1.442797, 8.316458, 18.721887], [-1.417339, 5.311741, 19.783769], [-0.704239, 2.942712, 19.774526], [0.720078, 9.374936, 20.819315], [1.432843, 7.016234, 20.820951], [-1.417926, 3.224883, 0.553288], [-0.706612, 0.869358, 0.557841], [0.718584, 7.292057, 1.594462], [1.435402, 4.932315, 1.593087], [-1.425003, 1.925231, 2.658579], [-0.702155, 4.281778, 2.657967], [0.708972, 6.013428, 3.68895], [-2.836131, 3.657057, 3.689211], [2.872631, 5.369084, 4.782466], [-0.716955, 3.011639, 4.782518], [-0.746284, 5.559503, 15.600561], [-1.389455, 3.219863, 15.606252], [0.721934, 8.551869, 14.427385], [1.480559, 6.118873, 14.42673], [-1.389867, 3.262033, 13.245936], [3.62722, 5.59191, 13.237886], [0.725295, 7.284425, 12.250366], [-2.849491, 4.88636, 12.269877], [2.847179, 6.606658, 11.18725], [-0.690854, 4.250049, 11.153849], [0.709842, 6.00358, 10.146548], [-2.829025, 3.640182, 10.144224], [2.875289, 5.359799, 9.042602], [-0.718451, 2.988574, 9.049625], [-3.554492, 4.655114, 8.076257], [1.42431, 7.012866, 8.069492], [-1.445364, 4.087086, 6.915828], [-0.680721, 1.730469, 6.914572], [1.427014, 7.042693, 5.758196], [0.728364, 4.686328, 5.763717]]}}, {"cell": "(11-22) twin boundary with one Tc", "site": "in place of one Co, 0.1 Å from site 1, with like sites only 2.31 Å apart, 11 neighbours at 2.40–2.61 Å and the next at 3.15, +0.5 µB", "energy_from_the_grain_eV": -0.113, "dft_version": "0.2.0", "k_mesh": [5, 5, 2], "energy_eV": -410796.65598568635, "stress_GPa": [[0.1151, -0.024, -0.0059], [-0.024, -0.7014, -0.1945], [-0.0059, -0.1945, -1.2216]], "total_site_moment_bohr_magnetons": 150.73, "start_made_by": "relaxation in the learned potential PET-OMat", "start_angstrom": {"symbols": ["Co", "Co", "Co", "Co", "Co", "Co", "Co", "Co", "Co", "Co", "Co", "Co", "Co", "Co", "Co", "Co", "Co", "Co", "Co", "Co", "Co", "Co", "Co", "Co", "Co", "Co", "Co", "Co", "Co", "Co", "Co", "Co", "Co", "Co", "Co", "Co", "Co", "Co", "Co", "Co", "Co", "Co", "Co", "Co", "Co", "Co", "Co", "Co", "Co", "Co", "Co", "Co", "Co", "Co", "Co", "Co", "Co", "Co", "Co", "Co", "Co", "Co", "Co", "Co", "Co", "Co", "Co", "Co", "Co", "Co", "Co", "Co", "Co", "Co", "Co", "Co", "Co", "Co", "Co", "Tc"], "cell": [[4.280244, 4.716176, 0.0], [-4.280244, 4.716176, 0.0], [0.0, 0.786029, 21.322806]], "positions": [[0.737313, 2.530193, 16.568003], [1.425503, 4.889144, 16.566975], [-1.421101, 6.598574, 17.662706], [-0.693768, 8.957301, 17.661033], [-3.553385, 5.96126, 18.691169], [1.440622, 3.604046, 18.690891], [2.869907, 5.312575, 19.759715], [-0.699608, 7.671251, 19.75876], [0.733979, 4.659181, 20.80107], [-2.841359, 7.016847, 20.79868], [2.873689, 3.219753, 0.538896], [-0.699028, 5.579171, 0.538048], [0.731197, 2.564726, 1.575867], [-2.835545, 4.924834, 1.577814], [-1.404043, 6.630306, 2.646516], [3.584876, 4.273864, 2.646871], [0.723532, 1.285694, 3.672219], [1.461176, 3.629393, 3.666693], [-1.412927, 5.344491, 4.761833], [-0.715288, 7.702706, 4.784479], [3.566417, 5.573172, 15.58164], [-1.407097, 7.929324, 15.581448], [0.699026, 3.818563, 14.430203], [-2.823658, 6.175855, 14.428726], [-1.412695, 7.952337, 13.271538], [-0.716428, 5.593527, 13.270958], [0.728829, 2.543975, 12.298274], [1.418288, 4.903143, 12.296376], [-1.432625, 6.618816, 11.192702], [-0.698825, 8.980698, 11.188178], [0.704023, 1.285598, 10.174225], [1.443675, 3.631565, 10.191827], [-1.423421, 5.364664, 9.073077], [-0.724145, 7.713713, 9.075248], [0.70693, 4.658731, 8.160494], [1.406184, 2.333642, 8.076294], [2.873618, 4.054987, 6.939847], [-0.69591, 6.429507, 6.942612], [1.442592, 2.263307, 5.76589], [-3.549998, 4.666052, 5.766069], [0.737208, 7.246362, 16.568102], [-2.854605, 4.88881, 16.566786], [2.858946, 6.598648, 17.663137], [-0.693907, 4.241156, 17.660784], [0.726635, 5.961011, 18.692264], [1.440592, 8.31992, 18.690926], [-1.410385, 5.312135, 19.75949], [-0.699108, 2.955543, 19.758712], [0.732961, 9.375051, 20.799378], [1.439497, 7.01756, 20.799064], [-1.405185, 3.221336, 0.538664], [-0.70075, 0.862253, 0.539131], [0.733009, 7.283974, 1.577507], [1.442544, 4.926127, 1.580902], [-1.410834, 1.918126, 2.646398], [-0.690825, 4.276704, 2.652922], [0.727121, 6.005428, 3.675751], [-2.832686, 3.644678, 3.670917], [2.906325, 5.360399, 4.764009], [-0.711367, 2.993501, 4.769913], [-0.713628, 5.57291, 15.580793], [-1.407162, 3.212826, 15.581387], [0.699101, 8.535838, 14.429831], [1.455705, 6.177253, 14.428694], [-1.412246, 3.237523, 13.271147], [3.5632, 5.593771, 13.272923], [0.730789, 7.264672, 12.296573], [-2.861299, 4.903179, 12.291174], [2.845638, 6.62133, 11.190031], [-0.700282, 4.261298, 11.184342], [0.707756, 6.007061, 10.185832], [-2.845275, 3.64053, 10.168539], [2.864353, 5.354517, 9.068411], [-0.740234, 2.988366, 9.073697], [-3.553454, 4.679642, 8.088024], [1.403524, 7.009174, 8.06919], [-1.469918, 4.073158, 6.949034], [-0.694344, 1.717893, 6.918292], [1.443657, 7.061817, 5.747573], [0.761445, 4.664314, 5.820911]]}, "relaxed_by_dft_angstrom": {"symbols": ["Co", "Co", "Co", "Co", "Co", "Co", "Co", "Co", "Co", "Co", "Co", "Co", "Co", "Co", "Co", "Co", "Co", "Co", "Co", "Co", "Co", "Co", "Co", "Co", "Co", "Co", "Co", "Co", "Co", "Co", "Co", "Co", "Co", "Co", "Co", "Co", "Co", "Co", "Co", "Co", "Co", "Co", "Co", "Co", "Co", "Co", "Co", "Co", "Co", "Co", "Co", "Co", "Co", "Co", "Co", "Co", "Co", "Co", "Co", "Co", "Co", "Co", "Co", "Co", "Co", "Co", "Co", "Co", "Co", "Co", "Co", "Co", "Co", "Co", "Co", "Co", "Co", "Co", "Co", "Tc"], "cell": [[4.280244, 4.716176, 0.0], [-4.280244, 4.716176, 0.0], [0.0, 0.786029, 21.322806]], "positions": [[0.742522, 2.50007, 16.566443], [1.437437, 4.858173, 16.564542], [-1.422631, 6.570685, 17.6612], [-0.684414, 8.923613, 17.657701], [-3.557704, 5.940169, 18.684617], [1.448149, 3.588345, 18.690999], [2.86807, 5.288889, 19.750497], [-0.69385, 7.653059, 19.755078], [0.732609, 4.641204, 20.791855], [-2.835797, 6.991833, 20.781926], [2.869429, 3.207909, 0.530633], [-0.701761, 5.561247, 0.521109], [0.730547, 2.545319, 1.546003], [-2.840108, 4.912339, 1.564035], [-1.398574, 6.618683, 2.633311], [3.571411, 4.267225, 2.637213], [0.727533, 1.268758, 3.641754], [1.435605, 3.596682, 3.62843], [-1.409023, 5.297652, 4.728849], [-0.75912, 7.686528, 4.77466], [3.57844, 5.532622, 15.600549], [-1.398541, 7.885451, 15.58322], [0.702155, 3.807961, 14.444101], [-2.809027, 6.163123, 14.437493], [-1.414122, 8.014281, 13.274345], [-0.709231, 5.640164, 13.284631], [0.727196, 2.572347, 12.316358], [1.414844, 4.934969, 12.311009], [-1.431713, 6.645653, 11.222033], [-0.686568, 9.025342, 11.20405], [0.696462, 1.347009, 10.1699], [1.460733, 3.659294, 10.219885], [-1.443073, 5.433919, 9.08532], [-0.710777, 7.737532, 9.113549], [0.675244, 4.711586, 8.253527], [1.392494, 2.434163, 8.064178], [2.9293, 4.053936, 6.981708], [-0.714707, 6.448074, 6.935696], [1.439081, 2.179245, 5.755114], [-3.573763, 4.64685, 5.746041], [0.740884, 7.217507, 16.565915], [-2.841931, 4.856478, 16.565679], [2.856026, 6.572353, 17.661976], [-0.683719, 4.207181, 17.655409], [0.723153, 5.941585, 18.687342], [1.447815, 8.304, 18.692252], [-1.411946, 5.286989, 19.74841], [-0.692819, 2.936075, 19.755], [0.72903, 9.35908, 20.789789], [1.442378, 6.996551, 20.788937], [-1.41156, 3.208709, 0.52613], [-0.700195, 0.84615, 0.524974], [0.727082, 7.264793, 1.561848], [1.439197, 4.921317, 1.570291], [-1.413749, 1.916584, 2.621423], [-0.68945, 4.264775, 2.636818], [0.737916, 6.000742, 3.681534], [-2.843802, 3.627051, 3.64833], [2.918261, 5.351157, 4.74217], [-0.710964, 2.952876, 4.755579], [-0.703197, 5.53209, 15.595184], [-1.400216, 3.16492, 15.580755], [0.701631, 8.531275, 14.439729], [1.465295, 6.169065, 14.438474], [-1.410911, 3.309736, 13.270343], [3.564541, 5.645108, 13.293564], [0.735831, 7.303532, 12.320697], [-2.861817, 4.947313, 12.290879], [2.853552, 6.649831, 11.210486], [-0.692006, 4.300149, 11.173527], [0.717524, 6.067389, 10.218619], [-2.842177, 3.685571, 10.180399], [2.865136, 5.375289, 9.073557], [-0.768497, 3.01448, 9.065848], [-3.534966, 4.728323, 8.092137], [1.371267, 7.016714, 8.055989], [-1.482509, 4.110923, 6.954323], [-0.725206, 1.741432, 6.924761], [1.429083, 7.103117, 5.730657], [0.794313, 4.612163, 5.861719]]}}, {"cell": "(11-22) twin boundary with one Tc", "site": "in place of one Co, 0.0 Å from site 2, with like sites only 2.46 Å apart, 12 neighbours at 2.49–2.57 Å and the next at 3.43, +0.4 µB", "energy_from_the_grain_eV": -0.087, "dft_version": "0.2.0", "k_mesh": [5, 5, 2], "energy_eV": -410796.63297304424, "stress_GPa": [[0.1723, 0.0192, -0.039], [0.0192, -0.6596, 0.2074], [-0.039, 0.2074, -1.0655]], "total_site_moment_bohr_magnetons": 150.31, "start_made_by": "relaxation in the learned potential PET-OMat", "start_angstrom": {"symbols": ["Co", "Co", "Co", "Co", "Co", "Co", "Co", "Co", "Co", "Co", "Co", "Co", "Co", "Co", "Co", "Co", "Co", "Co", "Co", "Tc", "Co", "Co", "Co", "Co", "Co", "Co", "Co", "Co", "Co", "Co", "Co", "Co", "Co", "Co", "Co", "Co", "Co", "Co", "Co", "Co", "Co", "Co", "Co", "Co", "Co", "Co", "Co", "Co", "Co", "Co", "Co", "Co", "Co", "Co", "Co", "Co", "Co", "Co", "Co", "Co", "Co", "Co", "Co", "Co", "Co", "Co", "Co", "Co", "Co", "Co", "Co", "Co", "Co", "Co", "Co", "Co", "Co", "Co", "Co", "Co"], "cell": [[4.280244, 4.716176, 0.0], [-4.280244, 4.716176, 0.0], [0.0, 0.786029, 21.322806]], "positions": [[0.734553, 2.53178, 16.566261], [1.423094, 4.890669, 16.565593], [-1.425214, 6.601894, 17.660555], [-0.697395, 8.96079, 17.658866], [-3.558486, 5.96491, 18.691093], [1.436302, 3.607228, 18.689178], [2.863573, 5.318411, 19.756408], [-0.704896, 7.677437, 19.755926], [0.727474, 4.663021, 20.798396], [-2.846015, 7.022326, 20.797558], [2.868588, 3.227181, 0.534897], [-0.703664, 5.584489, 0.530865], [0.724898, 2.573324, 1.578492], [-2.846946, 4.930655, 1.576721], [-1.423684, 6.636898, 2.628125], [3.577727, 4.3004, 2.627361], [0.725654, 1.284341, 3.69084], [1.423974, 3.651508, 3.671034], [-1.408287, 5.336947, 4.787556], [-0.712769, 7.715791, 4.784573], [3.566049, 5.575215, 15.579213], [-1.409847, 7.931631, 15.5801], [0.698805, 3.81377, 14.427843], [-2.823034, 6.171136, 14.427281], [-1.409675, 7.942427, 13.270491], [-0.71463, 5.585633, 13.270576], [0.735002, 2.535327, 12.294448], [1.422168, 4.893923, 12.293737], [-1.427497, 6.609472, 11.187526], [-0.695256, 8.967176, 11.189031], [0.712648, 1.268981, 10.179328], [1.444592, 3.62896, 10.176591], [-1.405752, 5.338777, 9.077689], [-0.718447, 7.70428, 9.073901], [0.732541, 4.64881, 8.089784], [1.4282, 2.291456, 8.099607], [2.83423, 4.080495, 6.951001], [-0.686202, 6.412158, 6.958608], [1.392022, 2.320445, 5.792286], [-3.518411, 4.684734, 5.796092], [0.734201, 7.248032, 16.56653], [-2.857397, 4.890688, 16.565956], [2.855017, 6.602244, 17.660539], [-0.696771, 4.244926, 17.658305], [0.722066, 5.965146, 18.690639], [1.4361, 8.323803, 18.689324], [-1.416374, 5.317642, 19.756876], [-0.705012, 2.961854, 19.755571], [0.726247, 9.380677, 20.800153], [1.432346, 7.025403, 20.79805], [-1.413106, 3.228972, 0.538554], [-0.707484, 0.874872, 0.531142], [0.723917, 7.290637, 1.588467], [1.43969, 4.9314, 1.573982], [-1.407577, 1.931939, 2.647048], [-0.699994, 4.297084, 2.646603], [0.739102, 5.994511, 3.672114], [-2.812548, 3.654407, 3.672424], [2.880467, 5.382918, 4.774351], [-0.708921, 3.006123, 4.779064], [-0.714406, 5.575025, 15.57926], [-1.410125, 3.215785, 15.580745], [0.698432, 8.529621, 14.427788], [1.457346, 6.171287, 14.427457], [-1.409369, 3.225525, 13.271869], [3.566087, 5.585147, 13.270304], [0.734139, 7.251336, 12.294003], [-2.857177, 4.892667, 12.294432], [2.851765, 6.609368, 11.189452], [-0.69479, 4.250004, 11.190167], [0.71203, 5.984082, 10.174338], [-2.835937, 3.624768, 10.177945], [2.875546, 5.348184, 9.075273], [-0.717863, 2.985026, 9.072398], [-3.546461, 4.653621, 8.097629], [1.421334, 7.012039, 8.087802], [-1.425542, 4.062233, 6.935389], [-0.684065, 1.702731, 6.934537], [1.457133, 7.026255, 5.785535], [0.745004, 4.689506, 5.767577]]}, "relaxed_by_dft_angstrom": {"symbols": ["Co", "Co", "Co", "Co", "Co", "Co", "Co", "Co", "Co", "Co", "Co", "Co", "Co", "Co", "Co", "Co", "Co", "Co", "Co", "Tc", "Co", "Co", "Co", "Co", "Co", "Co", "Co", "Co", "Co", "Co", "Co", "Co", "Co", "Co", "Co", "Co", "Co", "Co", "Co", "Co", "Co", "Co", "Co", "Co", "Co", "Co", "Co", "Co", "Co", "Co", "Co", "Co", "Co", "Co", "Co", "Co", "Co", "Co", "Co", "Co", "Co", "Co", "Co", "Co", "Co", "Co", "Co", "Co", "Co", "Co", "Co", "Co", "Co", "Co", "Co", "Co", "Co", "Co", "Co", "Co"], "cell": [[4.280244, 4.716176, 0.0], [-4.280244, 4.716176, 0.0], [0.0, 0.786029, 21.322806]], "positions": [[0.730081, 2.517252, 16.560849], [1.421838, 4.878095, 16.562624], [-1.431434, 6.587904, 17.653646], [-0.695923, 8.948619, 17.65475], [-3.566342, 5.96636, 18.687335], [1.439074, 3.602492, 18.681757], [2.857525, 5.316657, 19.752941], [-0.706261, 7.674104, 19.74805], [0.722455, 4.65762, 20.781164], [-2.845401, 7.024164, 20.791335], [2.864887, 3.23311, 0.525266], [-0.700131, 5.58589, 0.512159], [0.724448, 2.592445, 1.571941], [-2.850826, 4.94479, 1.55925], [-1.418427, 6.626977, 2.6018], [3.56947, 4.334996, 2.606544], [0.742904, 1.299071, 3.684377], [1.408597, 3.66978, 3.649924], [-1.395884, 5.33564, 4.781944], [-0.715988, 7.734531, 4.779423], [3.566423, 5.559412, 15.581415], [-1.414523, 7.919362, 15.584793], [0.693884, 3.795849, 14.431335], [-2.820773, 6.154863, 14.431747], [-1.41022, 7.945127, 13.273729], [-0.713735, 5.588204, 13.271291], [0.736579, 2.526967, 12.30361], [1.421811, 4.886675, 12.30584], [-1.431598, 6.596075, 11.196947], [-0.690696, 8.953653, 11.1985], [0.710181, 1.265227, 10.190576], [1.446189, 3.629844, 10.187956], [-1.401829, 5.330228, 9.085564], [-0.719792, 7.699269, 9.083096], [0.737778, 4.62036, 8.099502], [1.428474, 2.267264, 8.119984], [2.847953, 4.100435, 6.975638], [-0.705925, 6.400545, 6.972582], [1.370758, 2.360247, 5.820247], [-3.503046, 4.746253, 5.806659], [0.729762, 7.233387, 16.562546], [-2.858893, 4.876879, 16.56279], [2.849643, 6.589501, 17.654905], [-0.694401, 4.232144, 17.654029], [0.714529, 5.966282, 18.688655], [1.438512, 8.320829, 18.68281], [-1.424905, 5.313398, 19.748833], [-0.705255, 2.962499, 19.748471], [0.722405, 9.374694, 20.78496], [1.433058, 7.03202, 20.790831], [-1.415788, 3.234397, 0.532039], [-0.705754, 0.878437, 0.513598], [0.719161, 7.312679, 1.590129], [1.438759, 4.948684, 1.547444], [-1.405786, 1.94378, 2.637667], [-0.701046, 4.319707, 2.637853], [0.749962, 5.990361, 3.653535], [-2.799943, 3.668488, 3.663279], [2.892462, 5.425009, 4.783813], [-0.701555, 3.030059, 4.774201], [-0.714397, 5.559519, 15.581252], [-1.414637, 3.203258, 15.585716], [0.694081, 8.510468, 14.432188], [1.46148, 6.153846, 14.431712], [-1.410129, 3.227904, 13.275521], [3.56816, 5.585557, 13.271105], [0.734567, 7.242704, 12.303585], [-2.856501, 4.882996, 12.307497], [2.847952, 6.599631, 11.20268], [-0.690318, 4.237441, 11.199569], [0.707133, 5.983985, 10.182905], [-2.831756, 3.622391, 10.188409], [2.875596, 5.343746, 9.095992], [-0.721648, 2.974613, 9.078752], [-3.541915, 4.626224, 8.113386], [1.412722, 6.984105, 8.094292], [-1.417612, 4.06479, 6.937315], [-0.693456, 1.703876, 6.948975], [1.47114, 7.064132, 5.791537], [0.765096, 4.731517, 5.762156]]}}, {"cell": "clean (10-13) twin boundary", "dft_version": "0.2.0", "k_mesh": [5, 4, 2], "energy_eV": -492624.10364061885, "stress_GPa": [[1.2645, -0.041, 0.0491], [-0.041, -0.2056, 0.6245], [0.0491, 0.6245, -1.3736]], "total_site_moment_bohr_magnetons": 182.85, "start_made_by": "relaxation in the learned potential PET-OMat", "start_angstrom": {"symbols": ["Co", "Co", "Co", "Co", "Co", "Co", "Co", "Co", "Co", "Co", "Co", "Co", "Co", "Co", "Co", "Co", "Co", "Co", "Co", "Co", "Co", "Co", "Co", "Co", "Co", "Co", "Co", "Co", "Co", "Co", "Co", "Co", "Co", "Co", "Co", "Co", "Co", "Co", "Co", "Co", "Co", "Co", "Co", "Co", "Co", "Co", "Co", "Co", "Co", "Co", "Co", "Co", "Co", "Co", "Co", "Co", "Co", "Co", "Co", "Co", "Co", "Co", "Co", "Co", "Co", "Co", "Co", "Co", "Co", "Co", "Co", "Co", "Co", "Co", "Co", "Co", "Co", "Co", "Co", "Co", "Co", "Co", "Co", "Co", "Co", "Co", "Co", "Co", "Co", "Co", "Co", "Co", "Co", "Co", "Co", "Co"], "cell": [[7.4136, -0.0, -0.0], [-1.2356, 7.573413, -0.0], [-1.215007, 3.408036, 18.323157]], "positions": [[-0.071308, 6.622977, 14.481164], [2.400143, 10.134631, 14.23582], [1.165683, 8.470798, 15.61734], [-0.070311, 4.372035, 15.399248], [2.402095, 10.296046, 16.721732], [1.16606, 6.199172, 16.549107], [-0.068477, 4.54036, 17.865821], [-0.068237, 8.03134, 17.679883], [2.383431, 2.960263, 0.669732], [2.383671, 6.451243, 0.483794], [1.149134, 4.792431, 1.800508], [-0.086902, 0.695556, 1.627882], [2.385504, 6.619567, 2.950367], [1.149511, 2.520805, 2.732275], [-0.084949, 0.856972, 4.113794], [2.386501, 4.368625, 3.86845], [3.635179, 8.303129, 13.210129], [1.162331, 4.779273, 13.293184], [-0.075213, 2.949952, 12.064503], [-0.074289, 6.498415, 12.054003], [1.15883, 4.775444, 10.830948], [1.159183, 8.288173, 10.879035], [2.392717, 6.615387, 9.615849], [1.15929, 2.550564, 9.904503], [1.155904, 8.441039, 8.445111], [-0.077523, 4.376215, 8.733765], [1.156011, 2.70343, 7.470579], [1.156364, 6.216159, 7.518666], [2.389483, 4.493188, 6.295611], [2.390407, 8.041651, 6.285111], [1.152863, 6.21233, 5.05643], [1.151215, 2.688474, 5.139485], [2.399892, 6.622977, 14.481164], [4.871343, 10.134631, 14.23582], [3.636883, 8.470798, 15.61734], [2.400889, 4.372035, 15.399248], [4.873295, 10.296046, 16.721732], [3.63726, 6.199172, 16.549107], [2.402723, 4.54036, 17.865821], [2.402963, 8.03134, 17.679883], [4.854631, 2.960263, 0.669732], [4.854871, 6.451243, 0.483794], [3.620334, 4.792431, 1.800508], [2.384298, 0.695556, 1.627882], [4.856704, 6.619567, 2.950367], [3.620711, 2.520805, 2.732275], [2.386251, 0.856972, 4.113794], [4.857701, 4.368625, 3.86845], [-1.307221, 8.303129, 13.210129], [3.633531, 4.779273, 13.293184], [2.395987, 2.949952, 12.064503], [2.396911, 6.498415, 12.054003], [3.63003, 4.775444, 10.830948], [3.630383, 8.288173, 10.879035], [4.863917, 6.615387, 9.615849], [3.63049, 2.550564, 9.904503], [3.627104, 8.441039, 8.445111], [2.393677, 4.376215, 8.733765], [3.627211, 2.70343, 7.470579], [3.627564, 6.216159, 7.518666], [4.860683, 4.493188, 6.295611], [4.861607, 8.041651, 6.285111], [3.624063, 6.21233, 5.05643], [3.622415, 2.688474, 5.139485], [4.871092, 6.622977, 14.481164], [-0.071057, 10.134631, 14.23582], [-1.305517, 8.470798, 15.61734], [4.872089, 4.372035, 15.399248], [-0.069105, 10.296046, 16.721732], [-1.30514, 6.199172, 16.549107], [4.873923, 4.54036, 17.865821], [4.874163, 8.03134, 17.679883], [-0.087769, 2.960263, 0.669732], [-0.087529, 6.451243, 0.483794], [6.091534, 4.792431, 1.800508], [4.855498, 0.695556, 1.627882], [-0.085696, 6.619567, 2.950367], [6.091911, 2.520805, 2.732275], [4.857451, 0.856972, 4.113794], [-0.084699, 4.368625, 3.86845], [1.163979, 8.303129, 13.210129], [6.104731, 4.779273, 13.293184], [4.867187, 2.949952, 12.064503], [4.868111, 6.498415, 12.054003], [6.10123, 4.775444, 10.830948], [-1.312017, 8.288173, 10.879035], [-0.078483, 6.615387, 9.615849], [6.10169, 2.550564, 9.904503], [-1.315296, 8.441039, 8.445111], [4.864877, 4.376215, 8.733765], [6.098411, 2.70343, 7.470579], [6.098764, 6.216159, 7.518666], [-0.081717, 4.493188, 6.295611], [-0.080793, 8.041651, 6.285111], [6.095263, 6.21233, 5.05643], [6.093615, 2.688474, 5.139485]]}, "relaxed_by_dft_angstrom": {"symbols": ["Co", "Co", "Co", "Co", "Co", "Co", "Co", "Co", "Co", "Co", "Co", "Co", "Co", "Co", "Co", "Co", "Co", "Co", "Co", "Co", "Co", "Co", "Co", "Co", "Co", "Co", "Co", "Co", "Co", "Co", "Co", "Co", "Co", "Co", "Co", "Co", "Co", "Co", "Co", "Co", "Co", "Co", "Co", "Co", "Co", "Co", "Co", "Co", "Co", "Co", "Co", "Co", "Co", "Co", "Co", "Co", "Co", "Co", "Co", "Co", "Co", "Co", "Co", "Co", "Co", "Co", "Co", "Co", "Co", "Co", "Co", "Co", "Co", "Co", "Co", "Co", "Co", "Co", "Co", "Co", "Co", "Co", "Co", "Co", "Co", "Co", "Co", "Co", "Co", "Co", "Co", "Co", "Co", "Co", "Co", "Co"], "cell": [[7.4136, 0.0, 0.0], [-1.2356, 7.573413, 0.0], [-1.215007, 3.408036, 18.323157]], "positions": [[-0.06932, 6.64885, 14.47396], [2.400984, 10.188951, 14.239893], [1.166637, 8.493924, 15.610114], [-0.069882, 4.396785, 15.414468], [2.402877, 10.306472, 16.720107], [1.166482, 6.215333, 16.553379], [-0.067511, 4.54457, 17.866509], [-0.068581, 8.035026, 17.674411], [2.383775, 2.956576, 0.675203], [2.382705, 6.447033, 0.483105], [1.148712, 4.776269, 1.796236], [-0.087683, 0.68513, 1.629508], [2.385076, 6.594818, 2.935146], [1.148557, 2.497679, 2.739501], [-0.08579, 0.802652, 4.109722], [2.384514, 4.342753, 3.875654], [3.637808, 8.35349, 13.205769], [1.164238, 4.825351, 13.292336], [-0.073833, 2.960245, 12.063854], [-0.073758, 6.544958, 12.053278], [1.159217, 4.806254, 10.841246], [1.15712, 8.32475, 10.874947], [2.392562, 6.612077, 9.636264], [1.158405, 2.586865, 9.895426], [1.156789, 8.404738, 8.454189], [-0.077368, 4.379525, 8.713351], [1.158074, 2.666853, 7.474667], [1.155977, 6.185349, 7.508368], [2.388952, 4.446644, 6.296336], [2.389027, 8.031358, 6.285761], [1.150956, 6.166251, 5.057279], [1.148586, 2.638112, 5.143846], [2.40188, 6.64885, 14.47396], [4.872184, 10.188951, 14.239893], [3.637837, 8.493924, 15.610114], [2.401318, 4.396785, 15.414468], [4.874077, 10.306472, 16.720107], [3.637682, 6.215333, 16.553379], [2.403689, 4.54457, 17.866509], [2.402619, 8.035026, 17.674411], [4.854975, 2.956576, 0.675203], [4.853905, 6.447033, 0.483105], [3.619912, 4.776269, 1.796236], [2.383517, 0.68513, 1.629508], [4.856276, 6.594818, 2.935146], [3.619757, 2.497679, 2.739501], [2.38541, 0.802652, 4.109722], [4.855714, 4.342753, 3.875654], [-1.304592, 8.35349, 13.205769], [3.635438, 4.825351, 13.292336], [2.397367, 2.960245, 12.063854], [2.397442, 6.544958, 12.053278], [3.630417, 4.806254, 10.841246], [3.62832, 8.32475, 10.874947], [4.863762, 6.612077, 9.636264], [3.629605, 2.586865, 9.895426], [3.627989, 8.404738, 8.454189], [2.393832, 4.379525, 8.713351], [3.629274, 2.666853, 7.474667], [3.627177, 6.185349, 7.508368], [4.860152, 4.446644, 6.296336], [4.860227, 8.031358, 6.285761], [3.622156, 6.166251, 5.057279], [3.619786, 2.638112, 5.143846], [4.87308, 6.64885, 14.47396], [-0.070216, 10.188951, 14.239893], [-1.304563, 8.493924, 15.610114], [4.872518, 4.396785, 15.414468], [-0.068323, 10.306472, 16.720107], [-1.304718, 6.215333, 16.553379], [4.874889, 4.54457, 17.866509], [4.873819, 8.035026, 17.674411], [-0.087425, 2.956576, 0.675203], [-0.088495, 6.447033, 0.483105], [6.091112, 4.776269, 1.796236], [4.854717, 0.68513, 1.629508], [-0.086124, 6.594818, 2.935146], [6.090957, 2.497679, 2.739501], [4.85661, 0.802652, 4.109722], [-0.086686, 4.342753, 3.875654], [1.166608, 8.35349, 13.205769], [6.106638, 4.825351, 13.292336], [4.868567, 2.960245, 12.063854], [4.868642, 6.544958, 12.053278], [6.101617, 4.806254, 10.841246], [-1.31408, 8.32475, 10.874947], [-0.078638, 6.612077, 9.636264], [6.100805, 2.586865, 9.895426], [-1.314411, 8.404738, 8.454189], [4.865032, 4.379525, 8.713351], [6.100474, 2.666853, 7.474667], [6.098377, 6.185349, 7.508368], [-0.082248, 4.446644, 6.296336], [-0.082173, 8.031358, 6.285761], [6.093356, 6.166251, 5.057279], [6.090986, 2.638112, 5.143846]]}}, {"cell": "(10-13) twin boundary with one Tc", "site": "in place of one Co, 0.1 Å from site 4, with like sites only 2.47 Å apart, 12 neighbours at 2.51–2.62 Å and the next at 3.43, +0.8 µB", "energy_from_the_grain_eV": -0.319, "dft_version": "0.2.0", "k_mesh": [5, 4, 2], "energy_eV": -492901.42714980466, "stress_GPa": [[0.4316, -0.0461, 0.0161], [-0.0461, -0.8734, 0.6653], [0.0161, 0.6653, -2.4396]], "total_site_moment_bohr_magnetons": 181.12, "start_made_by": "relaxation in the learned potential PET-OMat", "start_angstrom": {"symbols": ["Co", "Co", "Co", "Co", "Co", "Co", "Co", "Co", "Co", "Co", "Co", "Co", "Co", "Co", "Co", "Co", "Co", "Co", "Co", "Co", "Co", "Co", "Co", "Co", "Co", "Co", "Co", "Co", "Co", "Tc", "Co", "Co", "Co", "Co", "Co", "Co", "Co", "Co", "Co", "Co", "Co", "Co", "Co", "Co", "Co", "Co", "Co", "Co", "Co", "Co", "Co", "Co", "Co", "Co", "Co", "Co", "Co", "Co", "Co", "Co", "Co", "Co", "Co", "Co", "Co", "Co", "Co", "Co", "Co", "Co", "Co", "Co", "Co", "Co", "Co", "Co", "Co", "Co", "Co", "Co", "Co", "Co", "Co", "Co", "Co", "Co", "Co", "Co", "Co", "Co", "Co", "Co", "Co", "Co", "Co", "Co"], "cell": [[7.4136, 0.0, 0.0], [-1.2356, 7.573413, 0.0], [-1.215007, 3.408036, 18.323157]], "positions": [[-0.065081, 6.654029, 14.479937], [2.404627, 10.193213, 14.247009], [1.169134, 8.499045, 15.616771], [-0.067002, 4.401398, 15.419988], [2.404982, 10.311365, 16.724687], [1.169435, 6.220364, 16.557083], [-0.065892, 4.549387, 17.869021], [-0.066677, 8.039643, 17.677536], [2.384431, 2.962185, 0.676853], [2.383764, 6.450823, 0.486291], [1.147336, 4.781473, 1.797864], [-0.085962, 0.689861, 1.631125], [2.385158, 6.599625, 2.941831], [1.147416, 2.50451, 2.739635], [-0.085681, 0.802239, 4.113352], [2.377616, 4.350486, 3.872776], [3.643985, 8.357664, 13.215494], [1.166564, 4.829818, 13.299919], [-0.072236, 2.964756, 12.071434], [-0.072461, 6.549115, 12.060853], [1.15899, 4.811278, 10.849778], [1.15387, 8.328909, 10.890549], [2.391395, 6.617339, 9.640465], [1.156289, 2.59205, 9.904891], [1.146175, 8.413468, 8.484231], [-0.077432, 4.376427, 8.718528], [1.165991, 2.662137, 7.477682], [1.146125, 6.177711, 7.523042], [2.387429, 4.457961, 6.301204], [2.387934, 8.067922, 6.287466], [1.141368, 6.157115, 5.052544], [1.152622, 2.631804, 5.150784], [2.406298, 6.653402, 14.480342], [4.875667, 10.193526, 14.245883], [3.640175, 8.498763, 15.616459], [2.404186, 4.401286, 15.419331], [4.876148, 10.311107, 16.724008], [3.641223, 6.219941, 16.557434], [2.405441, 4.549901, 17.86768], [2.404906, 8.039384, 17.678352], [4.856383, 2.962398, 0.676859], [4.855616, 6.45143, 0.485401], [3.620172, 4.781331, 1.798277], [2.384926, 0.688876, 1.625857], [4.857055, 6.598441, 2.934834], [3.620338, 2.499722, 2.739388], [2.375352, 0.810402, 4.088663], [4.86186, 4.348289, 3.871624], [-1.298311, 8.358078, 13.211278], [3.638179, 4.829501, 13.299423], [2.398418, 2.965922, 12.071674], [2.398717, 6.547167, 12.060647], [3.631346, 4.810553, 10.849072], [3.622454, 8.328778, 10.891424], [4.86297, 6.616365, 9.646021], [3.62866, 2.587185, 9.900198], [3.63846, 8.413201, 8.483823], [2.388773, 4.38688, 8.725619], [3.631456, 2.706296, 7.496287], [3.634059, 6.176452, 7.524063], [4.862698, 4.446198, 6.300636], [4.879874, 8.018923, 6.29057], [3.629374, 6.156396, 5.051352], [3.616827, 2.680178, 5.127607], [4.877653, 6.654101, 14.480123], [-0.066589, 10.19338, 14.246251], [-1.301989, 8.499085, 15.614546], [4.875462, 4.401654, 15.419366], [-0.06625, 10.311181, 16.724623], [-1.301363, 6.220429, 16.556894], [4.877653, 4.549269, 17.86889], [4.876325, 8.03965, 17.676768], [-0.086256, 2.961159, 0.676921], [-0.087637, 6.451774, 0.485573], [6.092308, 4.779869, 1.796152], [4.854877, 0.688873, 1.624442], [-0.086571, 6.595329, 2.936294], [6.093611, 2.502343, 2.738921], [4.865373, 0.809914, 4.087671], [-0.088706, 4.339477, 3.880677], [1.173633, 8.357474, 13.215679], [6.109468, 4.830041, 13.300222], [4.869967, 2.965869, 12.071873], [4.870244, 6.548334, 12.060872], [6.10324, 4.809934, 10.850888], [-1.31702, 8.32895, 10.881983], [-0.080074, 6.612434, 9.64505], [6.101426, 2.58993, 9.90671], [-1.313234, 8.403897, 8.45892], [4.87259, 4.385285, 8.72666], [6.09757, 2.660211, 7.479096], [6.098786, 6.182865, 7.516493], [-0.084427, 4.443375, 6.300764], [-0.104451, 8.020652, 6.290586], [6.093735, 6.163746, 5.058718], [6.081482, 2.629101, 5.150935]]}, "relaxed_by_dft_angstrom": {"symbols": ["Co", "Co", "Co", "Co", "Co", "Co", "Co", "Co", "Co", "Co", "Co", "Co", "Co", "Co", "Co", "Co", "Co", "Co", "Co", "Co", "Co", "Co", "Co", "Co", "Co", "Co", "Co", "Co", "Co", "Tc", "Co", "Co", "Co", "Co", "Co", "Co", "Co", "Co", "Co", "Co", "Co", "Co", "Co", "Co", "Co", "Co", "Co", "Co", "Co", "Co", "Co", "Co", "Co", "Co", "Co", "Co", "Co", "Co", "Co", "Co", "Co", "Co", "Co", "Co", "Co", "Co", "Co", "Co", "Co", "Co", "Co", "Co", "Co", "Co", "Co", "Co", "Co", "Co", "Co", "Co", "Co", "Co", "Co", "Co", "Co", "Co", "Co", "Co", "Co", "Co", "Co", "Co", "Co", "Co", "Co", "Co"], "cell": [[7.4136, 0.0, 0.0], [-1.2356, 7.573413, 0.0], [-1.215007, 3.408036, 18.323157]], "positions": [[-0.065153, 6.647147, 14.481349], [2.4055, 10.188731, 14.25157], [1.169039, 8.495797, 15.616566], [-0.066071, 4.398019, 15.422091], [2.404676, 10.310699, 16.720582], [1.168804, 6.216831, 16.560985], [-0.068389, 4.549755, 17.860385], [-0.066453, 8.037489, 17.677727], [2.3832, 2.962479, 0.671469], [2.384072, 6.448163, 0.487961], [1.147201, 4.78552, 1.785495], [-0.085219, 0.692077, 1.633663], [2.386851, 6.611289, 2.934404], [1.143895, 2.510682, 2.735914], [-0.084432, 0.802928, 4.105521], [2.373374, 4.359891, 3.860289], [3.644285, 8.347956, 13.230127], [1.168375, 4.818589, 13.296828], [-0.073427, 2.954313, 12.080413], [-0.072997, 6.540122, 12.070209], [1.1581, 4.801846, 10.86061], [1.145028, 8.327994, 10.905317], [2.392066, 6.622804, 9.643767], [1.149557, 2.593697, 9.90868], [1.148519, 8.430798, 8.519233], [-0.079316, 4.372064, 8.718293], [1.176282, 2.660195, 7.477909], [1.13503, 6.177957, 7.529844], [2.380836, 4.49075, 6.301195], [2.387947, 8.088442, 6.288498], [1.131196, 6.158686, 5.045454], [1.164916, 2.630469, 5.150631], [2.406569, 6.644317, 14.479978], [4.876695, 10.187148, 14.250147], [3.639697, 8.494175, 15.617386], [2.402797, 4.397454, 15.423531], [4.877233, 10.310363, 16.716078], [3.640906, 6.215906, 16.559926], [2.405817, 4.552089, 17.859053], [2.404819, 8.037581, 17.67697], [4.857682, 2.963427, 0.669858], [4.856716, 6.449763, 0.482585], [3.619759, 4.785841, 1.791027], [2.382081, 0.690355, 1.614691], [4.858375, 6.604718, 2.917228], [3.621797, 2.49928, 2.737563], [2.372985, 0.826821, 4.05789], [4.868397, 4.357498, 3.86247], [-1.296249, 8.349337, 13.215247], [3.638704, 4.818907, 13.297589], [2.399595, 2.955157, 12.075123], [2.398255, 6.538891, 12.062318], [3.629013, 4.803038, 10.858107], [3.623294, 8.328918, 10.906615], [4.86023, 6.617201, 9.659693], [3.62628, 2.584519, 9.90072], [3.637363, 8.434158, 8.516132], [2.38383, 4.394208, 8.735796], [3.627499, 2.743295, 7.510719], [3.643111, 6.174329, 7.532453], [4.873135, 4.45545, 6.299499], [4.902842, 8.009383, 6.291673], [3.638052, 6.153791, 5.043151], [3.613486, 2.727917, 5.104479], [4.878365, 6.646438, 14.480601], [-0.066956, 10.18746, 14.249323], [-1.30205, 8.495758, 15.61222], [4.874627, 4.397313, 15.422947], [-0.065902, 10.310083, 16.720255], [-1.301764, 6.219168, 16.557339], [4.87983, 4.548464, 17.860269], [4.876373, 8.037331, 17.677338], [-0.086343, 2.961774, 0.664956], [-0.088155, 6.453347, 0.479517], [6.094879, 4.781326, 1.787728], [4.856915, 0.690279, 1.61389], [-0.088284, 6.594, 2.921614], [6.097011, 2.504031, 2.734396], [4.866811, 0.828428, 4.059794], [-0.087998, 4.337683, 3.879634], [1.177218, 8.347897, 13.228991], [6.109807, 4.819181, 13.298867], [4.870447, 2.956937, 12.075101], [4.869755, 6.538624, 12.068267], [6.102485, 4.800891, 10.859587], [-1.318424, 8.320871, 10.880303], [-0.08092, 6.605613, 9.656552], [6.101772, 2.587646, 9.910604], [-1.311227, 8.401116, 8.464612], [4.875248, 4.391555, 8.733972], [6.093898, 2.657692, 7.48205], [6.099893, 6.175816, 7.522925], [-0.08499, 4.437018, 6.297557], [-0.127009, 8.011215, 6.291057], [6.094743, 6.160029, 5.051623], [6.076635, 2.626583, 5.147705]]}}, {"cell": "(10-13) twin boundary with one Tc", "site": "in place of one Co, 0.0 Å from site 7, with like sites only 2.45 Å apart, 12 neighbours at 2.46–2.60 Å and the next at 3.41, +0.6 µB", "energy_from_the_grain_eV": -0.153, "dft_version": "0.2.0", "k_mesh": [5, 4, 2], "energy_eV": -492901.25822387385, "stress_GPa": [[0.3852, -0.0492, -0.0037], [-0.0492, -1.1483, 0.632], [-0.0037, 0.632, -2.5711]], "total_site_moment_bohr_magnetons": 180.94, "start_made_by": "relaxation in the learned potential PET-OMat", "start_angstrom": {"symbols": ["Co", "Co", "Co", "Co", "Co", "Co", "Co", "Co", "Co", "Co", "Co", "Co", "Co", "Co", "Co", "Co", "Co", "Tc", "Co", "Co", "Co", "Co", "Co", "Co", "Co", "Co", "Co", "Co", "Co", "Co", "Co", "Co", "Co", "Co", "Co", "Co", "Co", "Co", "Co", "Co", "Co", "Co", "Co", "Co", "Co", "Co", "Co", "Co", "Co", "Co", "Co", "Co", "Co", "Co", "Co", "Co", "Co", "Co", "Co", "Co", "Co", "Co", "Co", "Co", "Co", "Co", "Co", "Co", "Co", "Co", "Co", "Co", "Co", "Co", "Co", "Co", "Co", "Co", "Co", "Co", "Co", "Co", "Co", "Co", "Co", "Co", "Co", "Co", "Co", "Co", "Co", "Co", "Co", "Co", "Co", "Co"], "cell": [[7.4136, 0.0, 0.0], [-1.2356, 7.573413, 0.0], [-1.215007, 3.408036, 18.323157]], "positions": [[-0.075923, 6.671703, 14.49185], [2.399893, 10.200263, 14.242965], [1.173468, 8.496651, 15.624742], [-0.079789, 4.399806, 15.443118], [2.406492, 10.307377, 16.730767], [1.169432, 6.21706, 16.555238], [-0.064907, 4.549485, 17.880837], [-0.066983, 8.038115, 17.68186], [2.384474, 2.961258, 0.681349], [2.383606, 6.449631, 0.490889], [1.148213, 4.779904, 1.802229], [-0.087428, 0.688227, 1.636655], [2.385142, 6.597472, 2.940834], [1.149082, 2.500884, 2.743919], [-0.086837, 0.805171, 4.114322], [2.383024, 4.345823, 3.87978], [3.646224, 8.367113, 13.209357], [1.167245, 4.81414, 13.29868], [-0.086416, 2.941267, 12.054747], [-0.082302, 6.566881, 12.045175], [1.16116, 4.815341, 10.814421], [1.152157, 8.323173, 10.870442], [2.394674, 6.615686, 9.63533], [1.159182, 2.590333, 9.894179], [1.158687, 8.406973, 8.453885], [-0.078855, 4.381329, 8.709351], [1.161182, 2.669474, 7.474395], [1.15648, 6.187093, 7.509056], [2.388432, 4.449681, 6.29773], [2.388861, 8.033693, 6.287978], [1.150495, 6.169043, 5.060634], [1.144408, 2.64042, 5.145955], [2.416531, 6.67272, 14.489282], [4.879722, 10.204741, 14.242922], [3.641924, 8.50575, 15.616882], [2.415922, 4.400067, 15.442323], [4.873566, 10.309028, 16.732128], [3.641436, 6.221963, 16.563362], [2.404781, 4.548985, 17.879973], [2.405725, 8.037519, 17.682762], [4.855796, 2.959979, 0.6829], [4.85442, 6.450809, 0.491318], [3.619826, 4.77927, 1.802991], [2.384475, 0.687694, 1.63772], [4.856038, 6.597265, 2.941254], [3.620038, 2.500678, 2.744488], [2.384347, 0.805404, 4.114116], [4.854208, 4.345546, 3.881318], [-1.304252, 8.355108, 13.211376], [3.660526, 4.839145, 13.301225], [2.414339, 2.937602, 12.053955], [2.41178, 6.56713, 12.04408], [3.627901, 4.807154, 10.852033], [3.626414, 8.338689, 10.874725], [4.862196, 6.61667, 9.640809], [3.631129, 2.591887, 9.890629], [3.630131, 8.407154, 8.454723], [2.39941, 4.381125, 8.709825], [3.634102, 2.670011, 7.475156], [3.628015, 6.188594, 7.510654], [4.859843, 4.449653, 6.300531], [4.859812, 8.033984, 6.287974], [3.621791, 6.168813, 5.061152], [3.61528, 2.640489, 5.14664], [4.875278, 6.657223, 14.482641], [-0.067003, 10.152714, 14.266308], [-1.310194, 8.499197, 15.625316], [4.874398, 4.401916, 15.425321], [-0.066747, 10.313857, 16.727828], [-1.303482, 6.220057, 16.563508], [4.875865, 4.548068, 17.875959], [4.874195, 8.039403, 17.685531], [-0.087112, 2.960797, 0.682333], [-0.08758, 6.4497, 0.491341], [6.090423, 4.779364, 1.803973], [4.855767, 0.687953, 1.637182], [-0.086531, 6.597712, 2.94088], [6.091479, 2.500732, 2.745199], [4.855525, 0.805241, 4.114374], [-0.087992, 4.345906, 3.879869], [1.175003, 8.345981, 13.21276], [6.086075, 4.842054, 13.30205], [4.870765, 2.971057, 12.066509], [4.869081, 6.558098, 12.055944], [6.107508, 4.809324, 10.851976], [-1.316823, 8.329263, 10.87094], [-0.079859, 6.614273, 9.633635], [6.099688, 2.594166, 9.891477], [-1.313628, 8.40799, 8.454265], [4.866539, 4.386421, 8.718633], [6.102025, 2.670139, 7.475708], [6.098154, 6.188783, 7.510494], [-0.082741, 4.449441, 6.297543], [-0.082589, 8.033922, 6.288521], [6.092712, 6.168739, 5.061146], [6.086802, 2.640399, 5.147217]]}, "relaxed_by_dft_angstrom": {"symbols": ["Co", "Co", "Co", "Co", "Co", "Co", "Co", "Co", "Co", "Co", "Co", "Co", "Co", "Co", "Co", "Co", "Co", "Tc", "Co", "Co", "Co", "Co", "Co", "Co", "Co", "Co", "Co", "Co", "Co", "Co", "Co", "Co", "Co", "Co", "Co", "Co", "Co", "Co", "Co", "Co", "Co", "Co", "Co", "Co", "Co", "Co", "Co", "Co", "Co", "Co", "Co", "Co", "Co", "Co", "Co", "Co", "Co", "Co", "Co", "Co", "Co", "Co", "Co", "Co", "Co", "Co", "Co", "Co", "Co", "Co", "Co", "Co", "Co", "Co", "Co", "Co", "Co", "Co", "Co", "Co", "Co", "Co", "Co", "Co", "Co", "Co", "Co", "Co", "Co", "Co", "Co", "Co", "Co", "Co", "Co", "Co"], "cell": [[7.4136, 0.0, 0.0], [-1.2356, 7.573413, 0.0], [-1.215007, 3.408036, 18.323157]], "positions": [[-0.090891, 6.689758, 14.500622], [2.387802, 10.208113, 14.240544], [1.177722, 8.491745, 15.639503], [-0.081466, 4.389113, 15.471969], [2.410127, 10.304606, 16.736935], [1.168347, 6.210792, 16.551874], [-0.066304, 4.548834, 17.896983], [-0.066885, 8.035652, 17.688413], [2.38384, 2.967006, 0.677256], [2.384163, 6.451065, 0.496162], [1.148944, 4.779535, 1.80635], [-0.089615, 0.689239, 1.647986], [2.38525, 6.600425, 2.93675], [1.149914, 2.503511, 2.746994], [-0.086684, 0.809201, 4.114287], [2.382206, 4.351268, 3.879078], [3.645266, 8.372184, 13.213145], [1.169586, 4.79841, 13.29503], [-0.076824, 2.905256, 12.032105], [-0.093854, 6.57838, 12.029008], [1.160229, 4.817823, 10.778444], [1.156419, 8.305743, 10.85329], [2.396878, 6.611417, 9.619773], [1.158394, 2.59121, 9.88904], [1.160868, 8.412296, 8.447278], [-0.082689, 4.382952, 8.696765], [1.163413, 2.676413, 7.471413], [1.15746, 6.194611, 7.502657], [2.390393, 4.45582, 6.289345], [2.38748, 8.041796, 6.286047], [1.14909, 6.178269, 5.061943], [1.143452, 2.648244, 5.140855], [2.432626, 6.683749, 14.501288], [4.887682, 10.213131, 14.245185], [3.642939, 8.514965, 15.610695], [2.419451, 4.388699, 15.475192], [4.872149, 10.311856, 16.74062], [3.642403, 6.225305, 16.575846], [2.406721, 4.549002, 17.895469], [2.406681, 8.03329, 17.695072], [4.857056, 2.958676, 0.691716], [4.854634, 6.452079, 0.503476], [3.619787, 4.78121, 1.802897], [2.383913, 0.686898, 1.647568], [4.856275, 6.598449, 2.94098], [3.618798, 2.504604, 2.745645], [2.384932, 0.808312, 4.114259], [4.853446, 4.34937, 3.881661], [-1.306264, 8.350889, 13.207781], [3.680576, 4.83682, 13.301962], [2.403804, 2.889756, 12.037204], [2.42418, 6.583574, 12.030509], [3.617926, 4.790753, 10.868098], [3.629072, 8.34204, 10.8674], [4.859485, 6.598927, 9.637775], [3.632166, 2.586793, 9.875019], [3.633145, 8.4034, 8.448988], [2.402538, 4.382851, 8.696156], [3.638968, 2.673432, 7.470135], [3.628533, 6.19808, 7.495871], [4.860776, 4.455924, 6.298646], [4.860451, 8.04344, 6.282458], [3.621037, 6.177447, 5.060843], [3.614795, 2.648312, 5.141673], [4.875439, 6.666869, 14.496004], [-0.065539, 10.122837, 14.296804], [-1.315978, 8.493777, 15.633633], [4.873225, 4.404847, 15.441611], [-0.067669, 10.315222, 16.731563], [-1.303645, 6.214977, 16.579564], [4.874891, 4.548199, 17.879329], [4.872956, 8.038255, 17.692452], [-0.088632, 2.963058, 0.686742], [-0.088533, 6.450518, 0.499262], [6.090761, 4.782292, 1.803024], [4.857092, 0.687137, 1.648453], [-0.086369, 6.601343, 2.938505], [6.09104, 2.503622, 2.752295], [4.853773, 0.810248, 4.112933], [-0.087942, 4.352363, 3.878023], [1.174471, 8.320665, 13.222286], [6.069066, 4.840892, 13.300538], [4.870753, 2.959741, 12.059104], [4.866148, 6.565907, 12.052887], [6.112662, 4.794686, 10.86429], [-1.322653, 8.3139, 10.848407], [-0.078486, 6.61095, 9.616483], [6.095144, 2.592074, 9.875303], [-1.312807, 8.409599, 8.449183], [4.867173, 4.392198, 8.715908], [6.104926, 2.671897, 7.472624], [6.098581, 6.19798, 7.498618], [-0.083187, 4.455608, 6.289632], [-0.082147, 8.041044, 6.283635], [6.091355, 6.176818, 5.061455], [6.086167, 2.648745, 5.14379]]}}, {"cell": "(10-13) twin boundary with one Tc", "site": "in place of one Co, 0.0 Å from site 9, with like sites only 2.47 Å apart, 12 neighbours at 2.49–2.55 Å and the next at 3.44, +0.4 µB", "energy_from_the_grain_eV": -0.025, "dft_version": "0.2.0", "k_mesh": [5, 4, 2], "energy_eV": -492901.1319345189, "stress_GPa": [[0.4101, -0.0489, -0.0091], [-0.0489, -1.1998, 0.5783], [-0.0091, 0.5783, -2.4893]], "total_site_moment_bohr_magnetons": 180.66, "start_made_by": "relaxation in the learned potential PET-OMat", "start_angstrom": {"symbols": ["Co", "Co", "Co", "Tc", "Co", "Co", "Co", "Co", "Co", "Co", "Co", "Co", "Co", "Co", "Co", "Co", "Co", "Co", "Co", "Co", "Co", "Co", "Co", "Co", "Co", "Co", "Co", "Co", "Co", "Co", "Co", "Co", "Co", "Co", "Co", "Co", "Co", "Co", "Co", "Co", "Co", "Co", "Co", "Co", "Co", "Co", "Co", "Co", "Co", "Co", "Co", "Co", "Co", "Co", "Co", "Co", "Co", "Co", "Co", "Co", "Co", "Co", "Co", "Co", "Co", "Co", "Co", "Co", "Co", "Co", "Co", "Co", "Co", "Co", "Co", "Co", "Co", "Co", "Co", "Co", "Co", "Co", "Co", "Co", "Co", "Co", "Co", "Co", "Co", "Co", "Co", "Co", "Co", "Co", "Co", "Co"], "cell": [[7.4136, 0.0, 0.0], [-1.2356, 7.573413, 0.0], [-1.215007, 3.408036, 18.323157]], "positions": [[-0.065942, 6.68654, 14.470807], [2.404589, 10.189901, 14.243601], [1.172323, 8.499316, 15.614414], [-0.067916, 4.402366, 15.421408], [2.40558, 10.308274, 16.730575], [1.18049, 6.244045, 16.572633], [-0.066285, 4.557725, 17.898176], [-0.067967, 8.037366, 17.684722], [2.385954, 2.964621, 0.686737], [2.385688, 6.454881, 0.498683], [1.14838, 4.782649, 1.804827], [-0.089799, 0.690399, 1.642426], [2.38601, 6.600157, 2.944489], [1.149349, 2.502056, 2.747822], [-0.086642, 0.807294, 4.117153], [2.383523, 4.347304, 3.882724], [3.637548, 8.342421, 13.212507], [1.180316, 4.828376, 13.274181], [-0.072345, 2.967203, 12.073082], [-0.072099, 6.541047, 12.057525], [1.159012, 4.809189, 10.834931], [1.15395, 8.32662, 10.873166], [2.39282, 6.615041, 9.637721], [1.157951, 2.589149, 9.89645], [1.157881, 8.407199, 8.455396], [-0.07614, 4.382061, 8.713552], [1.160538, 2.669877, 7.478228], [1.156512, 6.188444, 7.511585], [2.388834, 4.449907, 6.300832], [2.389105, 8.034701, 6.290458], [1.150726, 6.170032, 5.063355], [1.145671, 2.64183, 5.149462], [2.40116, 6.64093, 14.480924], [4.859217, 10.171505, 14.229258], [3.638202, 8.491762, 15.617789], [2.424689, 4.395723, 15.420086], [4.858543, 10.293455, 16.741513], [3.639965, 6.223454, 16.561241], [2.401515, 4.551038, 17.866931], [2.405707, 8.046835, 17.688955], [4.855437, 2.963307, 0.681911], [4.852487, 6.456895, 0.500022], [3.62084, 4.782145, 1.806709], [2.387646, 0.689986, 1.641467], [4.855391, 6.600301, 2.944985], [3.620742, 2.503434, 2.747191], [2.385082, 0.807181, 4.116773], [4.854966, 4.347712, 3.88376], [-1.306703, 8.356858, 13.197469], [3.638531, 4.82628, 13.293184], [2.400186, 2.962361, 12.061695], [2.401162, 6.546046, 12.050694], [3.632476, 4.808265, 10.841803], [3.62632, 8.327342, 10.879239], [4.863766, 6.615035, 9.638298], [3.629758, 2.58858, 9.897518], [3.629216, 8.40747, 8.458164], [2.396147, 4.382162, 8.715124], [3.63177, 2.669381, 7.478456], [3.627782, 6.188753, 7.512202], [4.859763, 4.449856, 6.3012], [4.859775, 8.034852, 6.290699], [3.621842, 6.170204, 5.064201], [3.616788, 2.641731, 5.149618], [4.881598, 6.647303, 14.480522], [-0.053493, 10.171044, 14.225947], [-1.304376, 8.512632, 15.612699], [4.852317, 4.398849, 15.41984], [-0.051208, 10.292693, 16.740928], [-1.313846, 6.246198, 16.571121], [4.880981, 4.552039, 17.866543], [4.874649, 8.042374, 17.688781], [-0.087979, 2.964094, 0.687405], [-0.087729, 6.457572, 0.488703], [6.090461, 4.783316, 1.806049], [4.855298, 0.6942, 1.635343], [-0.086, 6.600058, 2.943277], [6.090834, 2.504179, 2.747057], [4.855969, 0.807193, 4.115919], [-0.087384, 4.347523, 3.881948], [1.184437, 8.351502, 13.198615], [6.095476, 4.828036, 13.274724], [4.867999, 2.958352, 12.063317], [4.867979, 6.548995, 12.052686], [6.103288, 4.809036, 10.83638], [-1.315656, 8.328056, 10.872684], [-0.078932, 6.615319, 9.637012], [6.101739, 2.588602, 9.896927], [-1.313326, 8.406817, 8.454654], [4.866092, 4.382084, 8.715228], [6.102462, 2.669757, 7.478485], [6.098757, 6.188148, 7.511671], [-0.082591, 4.449697, 6.300002], [-0.082252, 8.034553, 6.290102], [6.093257, 6.170155, 5.063593], [6.088133, 2.641776, 5.149411]]}, "relaxed_by_dft_angstrom": {"symbols": ["Co", "Co", "Co", "Tc", "Co", "Co", "Co", "Co", "Co", "Co", "Co", "Co", "Co", "Co", "Co", "Co", "Co", "Co", "Co", "Co", "Co", "Co", "Co", "Co", "Co", "Co", "Co", "Co", "Co", "Co", "Co", "Co", "Co", "Co", "Co", "Co", "Co", "Co", "Co", "Co", "Co", "Co", "Co", "Co", "Co", "Co", "Co", "Co", "Co", "Co", "Co", "Co", "Co", "Co", "Co", "Co", "Co", "Co", "Co", "Co", "Co", "Co", "Co", "Co", "Co", "Co", "Co", "Co", "Co", "Co", "Co", "Co", "Co", "Co", "Co", "Co", "Co", "Co", "Co", "Co", "Co", "Co", "Co", "Co", "Co", "Co", "Co", "Co", "Co", "Co", "Co", "Co", "Co", "Co", "Co", "Co"], "cell": [[7.4136, 0.0, 0.0], [-1.2356, 7.573413, 0.0], [-1.215007, 3.408036, 18.323157]], "positions": [[-0.066092, 6.696218, 14.446074], [2.406038, 10.1764, 14.231102], [1.172586, 8.491667, 15.612323], [-0.068443, 4.402645, 15.427127], [2.40631, 10.296333, 16.730247], [1.18904, 6.25942, 16.586986], [-0.066449, 4.553621, 17.929721], [-0.06583, 8.04061, 17.703372], [2.387158, 2.966842, 0.69211], [2.39021, 6.451337, 0.515048], [1.149346, 4.785786, 1.811307], [-0.093604, 0.690062, 1.660449], [2.387662, 6.60468, 2.946248], [1.14983, 2.505004, 2.750842], [-0.086452, 0.813068, 4.12279], [2.384215, 4.353999, 3.885671], [3.637603, 8.321287, 13.220369], [1.180589, 4.821648, 13.24969], [-0.071771, 2.966166, 12.074607], [-0.072917, 6.539505, 12.050034], [1.158868, 4.800841, 10.827496], [1.149836, 8.320244, 10.86114], [2.391935, 6.615381, 9.634257], [1.154407, 2.591535, 9.890737], [1.158322, 8.411455, 8.452397], [-0.076574, 4.385954, 8.706929], [1.163104, 2.677054, 7.477707], [1.155914, 6.197744, 7.505944], [2.389687, 4.458736, 6.30018], [2.388771, 8.043228, 6.291212], [1.149456, 6.179155, 5.065785], [1.145245, 2.653303, 5.147433], [2.395388, 6.618931, 14.482915], [4.842186, 10.153942, 14.219545], [3.638224, 8.480093, 15.614138], [2.442385, 4.384838, 15.416843], [4.855134, 10.273836, 16.760586], [3.63922, 6.222202, 16.570311], [2.396267, 4.549123, 17.860595], [2.409433, 8.051951, 17.697564], [4.854703, 2.9555, 0.688326], [4.84953, 6.458199, 0.516828], [3.621249, 4.776578, 1.810841], [2.390378, 0.690126, 1.658162], [4.85505, 6.601052, 2.947065], [3.621161, 2.505469, 2.756833], [2.383675, 0.812709, 4.123664], [4.854122, 4.355743, 3.886955], [-1.311483, 8.354295, 13.193616], [3.639257, 4.812979, 13.277213], [2.399671, 2.954696, 12.046746], [2.402467, 6.539452, 12.041729], [3.632395, 4.802194, 10.840466], [3.621857, 8.327827, 10.879244], [4.864189, 6.614027, 9.635926], [3.626803, 2.587892, 9.887289], [3.630988, 8.410591, 8.460596], [2.396444, 4.387596, 8.708643], [3.635644, 2.674776, 7.47842], [3.627987, 6.199504, 7.50702], [4.860506, 4.459086, 6.299392], [4.857714, 8.045161, 6.291316], [3.620368, 6.180265, 5.071813], [3.61653, 2.649186, 5.150073], [4.890491, 6.622727, 14.485322], [-0.037294, 10.146852, 14.216268], [-1.303962, 8.520307, 15.606217], [4.835191, 4.388914, 15.416977], [-0.046099, 10.279036, 16.758455], [-1.31965, 6.267053, 16.580417], [4.888668, 4.553126, 17.856314], [4.871071, 8.038903, 17.701109], [-0.087871, 2.966082, 0.69553], [-0.087332, 6.461383, 0.493528], [6.090366, 4.785553, 1.805306], [4.856047, 0.700014, 1.634574], [-0.086238, 6.605593, 2.943437], [6.090443, 2.50849, 2.754663], [4.856246, 0.81263, 4.112274], [-0.088471, 4.350846, 3.889093], [1.195018, 8.348085, 13.188601], [6.095922, 4.822389, 13.247137], [4.868035, 2.944591, 12.057116], [4.864866, 6.549207, 12.046705], [6.100007, 4.80133, 10.829384], [-1.318558, 8.325095, 10.862861], [-0.080543, 6.61339, 9.633806], [6.099995, 2.589943, 9.894038], [-1.310346, 8.40984, 8.452365], [4.864305, 4.387881, 8.708502], [6.104816, 2.67665, 7.481201], [6.098292, 6.199549, 7.504887], [-0.082957, 4.458512, 6.298739], [-0.081883, 8.044003, 6.290202], [6.092807, 6.181995, 5.067464], [6.085918, 2.650263, 5.149782]]}}, {"cell": "clean Σ7(0001) twist boundary", "dft_version": "0.2.0", "k_mesh": [5, 5, 2], "energy_eV": -431046.17620130535, "stress_GPa": [[-1.3442, -0.006, 0.0108], [-0.006, -1.329, -0.0313], [0.0108, -0.0313, -3.2466]], "total_site_moment_bohr_magnetons": 160.09, "start_made_by": "relaxation in the learned potential PET-OMat", "start_angstrom": {"symbols": ["Co", "Co", "Co", "Co", "Co", "Co", "Co", "Co", "Co", "Co", "Co", "Co", "Co", "Co", "Co", "Co", "Co", "Co", "Co", "Co", "Co", "Co", "Co", "Co", "Co", "Co", "Co", "Co", "Co", "Co", "Co", "Co", "Co", "Co", "Co", "Co", "Co", "Co", "Co", "Co", "Co", "Co", "Co", "Co", "Co", "Co", "Co", "Co", "Co", "Co", "Co", "Co", "Co", "Co", "Co", "Co", "Co", "Co", "Co", "Co", "Co", "Co", "Co", "Co", "Co", "Co", "Co", "Co", "Co", "Co", "Co", "Co", "Co", "Co", "Co", "Co", "Co", "Co", "Co", "Co", "Co", "Co", "Co", "Co"], "cell": [[6.178, 2.140122, 0.0], [1.2356, 6.420366, 0.0], [1.2356, -3.56687, 24.167073]], "positions": [[3.109958, 3.232717, 21.205928], [8.099019, 4.728176, 19.216501], [3.102737, -1.06841, 21.168282], [1.842533, -1.735277, 19.167559], [4.30839, 1.082923, 21.205928], [3.066512, 0.329176, 19.167559], [5.570951, 3.195693, 21.205928], [4.329766, 2.503778, 19.193029], [5.565366, -1.063092, 21.180393], [5.607125, 4.547676, 19.216501], [6.792076, 1.072266, 21.168282], [5.461155, 0.375604, 19.216501], [8.036886, 3.227232, 21.168282], [6.844653, 2.497068, 19.167559], [0.62075, 0.366037, 1.018913], [8.038783, 4.641519, 23.182431], [1.853599, 2.504658, 1.017459], [1.856845, -1.771724, 23.183884], [3.093213, 4.64079, 1.018913], [3.09092, 0.359794, 23.183884], [4.332936, 6.784751, 1.018913], [4.329766, 2.503778, 23.198662], [4.329766, 2.503778, 1.002681], [4.326596, -1.777195, 23.182431], [5.568612, 4.647761, 1.017459], [5.56632, 0.366766, 23.182431], [6.802687, 6.77928, 1.017459], [6.805933, 2.502897, 23.183884], [0.560513, 0.27938, 4.984842], [5.549575, 1.774838, 2.995415], [1.814879, 2.510487, 5.033784], [0.622646, 1.780323, 3.033061], [3.198378, 4.631952, 4.984842], [1.867456, 3.935289, 3.033061], [3.052408, 0.459879, 4.984842], [3.094166, 6.070648, 3.02095], [4.329766, 2.503778, 5.008314], [3.088582, 1.811862, 2.995415], [5.593021, 4.678379, 5.033784], [4.351142, 3.924633, 2.995415], [6.816999, 6.742833, 5.033784], [5.556796, 6.075965, 3.033061], [1.35106, -1.677017, 15.078952], [6.196111, 0.234161, 17.068379], [4.862754, 3.838095, 15.116598], [3.460077, 3.582513, 17.117321], [7.140845, 2.893567, 15.078952], [5.698824, 2.717583, 17.117321], [3.261794, -0.125582, 15.078952], [1.858566, -0.349718, 17.091851], [6.800966, 5.357274, 15.104486], [4.126539, -1.165478, 17.068379], [2.90772, 2.2982, 15.116598], [7.609048, 4.162406, 17.068379], [5.218825, 1.375039, 15.116598], [3.830398, 1.211237, 17.117321], [2.564355, 4.742569, 11.098894], [6.095178, 0.264987, 13.102449], [4.855951, 3.824851, 11.100347], [3.448776, 3.620003, 13.100996], [7.151322, 2.913273, 11.098894], [5.736941, 2.708625, 13.100996], [3.273622, -0.144509, 11.098894], [1.858566, -0.349718, 13.086218], [6.800966, 5.357274, 11.115126], [5.38591, 5.152064, 13.102449], [2.922591, 2.298931, 11.100347], [1.508211, 2.094282, 13.102449], [5.210756, 1.387552, 11.100347], [3.803581, 1.182705, 13.100996], [2.463421, 4.773394, 7.132964], [7.308473, 6.684573, 9.122391], [4.829134, 3.796319, 7.084023], [3.440708, 3.632517, 9.084745], [1.050484, 0.84515, 7.132964], [5.751812, 2.709356, 9.084745], [4.532993, 6.173033, 7.132964], [1.858566, -0.349718, 9.096857], [6.800966, 5.357274, 7.109492], [5.397738, 5.133138, 9.122391], [2.960709, 2.289972, 7.084023], [1.518688, 2.113989, 9.122391], [5.199456, 1.425042, 7.084023], [3.796779, 1.169461, 9.084745]]}, "relaxed_by_dft_angstrom": {"symbols": ["Co", "Co", "Co", "Co", "Co", "Co", "Co", "Co", "Co", "Co", "Co", "Co", "Co", "Co", "Co", "Co", "Co", "Co", "Co", "Co", "Co", "Co", "Co", "Co", "Co", "Co", "Co", "Co", "Co", "Co", "Co", "Co", "Co", "Co", "Co", "Co", "Co", "Co", "Co", "Co", "Co", "Co", "Co", "Co", "Co", "Co", "Co", "Co", "Co", "Co", "Co", "Co", "Co", "Co", "Co", "Co", "Co", "Co", "Co", "Co", "Co", "Co", "Co", "Co", "Co", "Co", "Co", "Co", "Co", "Co", "Co", "Co", "Co", "Co", "Co", "Co", "Co", "Co", "Co", "Co", "Co", "Co", "Co", "Co"], "cell": [[6.178, 2.140122, 0.0], [1.2356, 6.420366, 0.0], [1.2356, -3.56687, 24.167073]], "positions": [[3.113488, 3.237392, 21.178122], [8.104955, 4.732617, 19.207993], [3.109112, -1.064983, 21.14821], [1.845696, -1.74068, 19.164713], [4.302576, 1.083643, 21.178122], [3.06961, 0.334617, 19.164713], [5.573234, 3.190298, 21.178122], [4.329766, 2.503778, 19.206269], [5.565366, -1.063092, 21.175832], [5.608003, 4.540315, 19.207993], [6.791856, 1.065032, 21.14821], [5.454341, 0.378523, 19.207993], [8.030731, 3.231041, 21.14821], [6.838393, 2.497031, 19.164713], [0.619379, 0.366729, 1.002921], [8.040153, 4.640826, 23.198422], [1.853692, 2.502887, 0.995248], [1.855358, -1.77269, 23.206095], [3.093298, 4.639257, 1.002921], [3.0925, 0.358989, 23.206095], [4.334221, 6.785591, 1.002921], [4.329766, 2.503778, 23.218346], [4.329766, 2.503778, 0.982997], [4.325311, -1.778036, 23.198422], [5.567032, 4.648567, 0.995248], [5.566234, 0.368299, 23.198422], [6.804175, 6.780246, 0.995248], [6.805841, 2.504668, 23.206095], [0.554578, 0.274939, 4.99335], [5.546044, 1.770163, 3.023222], [1.821139, 2.510525, 5.03663], [0.628802, 1.776515, 3.053133], [3.205192, 4.629032, 4.99335], [1.867677, 3.942524, 3.053133], [3.051529, 0.467241, 4.99335], [3.094166, 6.070648, 3.025511], [4.329766, 2.503778, 4.995074], [3.086298, 1.817257, 3.023222], [5.589923, 4.672939, 5.03663], [4.356956, 3.923913, 3.023222], [6.813837, 6.748235, 5.03663], [5.55042, 6.072539, 3.053133], [1.356725, -1.678507, 15.106758], [6.203522, 0.234343, 17.076887], [4.869883, 3.839346, 15.13667], [3.459219, 3.588715, 17.120167], [7.136722, 2.889405, 15.106758], [5.704623, 2.715225, 17.120167], [3.260251, -0.119931, 15.106758], [1.858566, -0.349718, 17.078611], [6.800966, 5.357274, 15.109048], [4.122676, -1.15915, 17.076887], [2.903072, 2.303748, 15.13667], [7.6055, 4.155896, 17.076887], [5.216344, 1.368239, 15.13667], [3.825457, 1.207394, 17.120167], [2.563706, 4.741177, 11.114885], [6.095826, 0.266379, 13.086458], [4.854928, 3.8263, 11.122559], [3.44701, 3.619842, 13.078785], [7.15044, 2.914531, 11.114885], [5.737685, 2.710235, 13.078785], [3.275152, -0.144374, 11.114885], [1.858566, -0.349718, 13.066533], [6.800966, 5.357274, 11.13481], [5.384381, 5.15193, 13.086458], [2.921848, 2.29732, 11.122559], [1.509092, 2.093025, 13.086458], [5.212523, 1.387713, 11.122559], [3.804604, 1.181256, 13.078785], [2.45601, 4.773212, 7.124457], [7.302807, 6.686062, 9.094585], [4.834076, 3.800162, 7.081176], [3.443188, 3.639317, 9.064674], [1.054032, 0.851659, 7.124457], [5.756461, 2.703808, 9.064674], [4.536856, 6.166706, 7.124457], [1.858566, -0.349718, 9.092295], [6.800966, 5.357274, 7.122733], [5.399281, 5.127486, 9.094585], [2.95491, 2.292331, 7.081176], [1.52281, 2.118151, 9.094585], [5.200313, 1.418841, 7.081176], [3.78965, 1.168209, 9.064674]]}}, {"cell": "Σ7(0001) twist boundary with one Tc", "site": "in place of one Co, 0.1 Å from site 2, with like sites only 2.35 Å apart, 13 neighbours at 2.43–3.01 Å and the next at 3.45, +0.6 µB", "energy_from_the_grain_eV": -0.072, "dft_version": "0.2.0", "k_mesh": [5, 5, 2], "energy_eV": -431323.25625957956, "stress_GPa": [[-2.3902, -0.0929, 0.0942], [-0.0929, -2.3584, -0.3172], [0.0942, -0.3172, -4.2459]], "total_site_moment_bohr_magnetons": 158.06, "start_made_by": "relaxation in the learned potential PET-OMat", "start_angstrom": {"symbols": ["Co", "Co", "Co", "Co", "Co", "Co", "Co", "Co", "Co", "Co", "Co", "Co", "Co", "Co", "Co", "Co", "Co", "Co", "Co", "Co", "Co", "Co", "Co", "Co", "Co", "Co", "Co", "Co", "Co", "Co", "Co", "Co", "Co", "Co", "Co", "Co", "Co", "Co", "Tc", "Co", "Co", "Co", "Co", "Co", "Co", "Co", "Co", "Co", "Co", "Co", "Co", "Co", "Co", "Co", "Co", "Co", "Co", "Co", "Co", "Co", "Co", "Co", "Co", "Co", "Co", "Co", "Co", "Co", "Co", "Co", "Co", "Co", "Co", "Co", "Co", "Co", "Co", "Co", "Co", "Co", "Co", "Co", "Co", "Co"], "cell": [[6.178, 2.140122, 0.0], [1.2356, 6.420366, 0.0], [1.2356, -3.56687, 24.167073]], "positions": [[3.140392, 3.22261, 21.177536], [8.135186, 4.707962, 19.208064], [3.138544, -1.083442, 21.150239], [1.868061, -1.750679, 19.168722], [4.330327, 1.068154, 21.179023], [3.092271, 0.31505, 19.172092], [5.601024, 3.174692, 21.17783], [4.350267, 2.491517, 19.209614], [5.595375, -1.080673, 21.175036], [5.636714, 4.526792, 19.206765], [6.819509, 1.049275, 21.150226], [5.47537, 0.359841, 19.215994], [8.057366, 3.212569, 21.147147], [6.852871, 2.482492, 19.16468], [0.654735, 0.34145, 0.996792], [8.072137, 4.621016, 23.19437], [1.89288, 2.484557, 0.988304], [1.886786, -1.792004, 23.206192], [3.128768, 4.618574, 0.993588], [3.123565, 0.339909, 23.202405], [4.367639, 6.766036, 0.994853], [4.361302, 2.485161, 23.214369], [4.36877, 2.480376, 0.976772], [4.358061, -1.796866, 23.196155], [5.603132, 4.62712, 0.99986], [5.598727, 0.348801, 23.196796], [6.842515, 6.761253, 0.989034], [6.837475, 2.484934, 23.205305], [0.639191, 0.225239, 4.982125], [5.586096, 1.757514, 3.028218], [1.887261, 2.49848, 5.022013], [0.685494, 1.740524, 3.032266], [3.198276, 4.58266, 5.005851], [1.898588, 3.920332, 3.047801], [3.088256, 0.440319, 4.979475], [3.146405, 6.034801, 3.017778], [4.365851, 2.462038, 5.017127], [3.12968, 1.79576, 3.018237], [5.634381, 4.630619, 5.041441], [4.38028, 3.893032, 3.009912], [6.85838, 6.758062, 5.048344], [5.594331, 6.063351, 3.03487], [1.335188, -1.65972, 15.114135], [6.185249, 0.255774, 17.077382], [4.847789, 3.857893, 15.146483], [3.440537, 3.596497, 17.121915], [7.115247, 2.907518, 15.116282], [5.690978, 2.729835, 17.127326], [3.238931, -0.100954, 15.11676], [1.843828, -0.335421, 17.084839], [6.776009, 5.377725, 15.117879], [4.099157, -1.146782, 17.089412], [2.87786, 2.321289, 15.14401], [7.576116, 4.176912, 17.082245], [5.191709, 1.38858, 15.14615], [3.802598, 1.223215, 17.13033], [2.53271, 4.768976, 11.132573], [6.067934, 0.288165, 13.09873], [4.824027, 3.851852, 11.137103], [3.419839, 3.64106, 13.090681], [7.118924, 2.938881, 11.129311], [5.710203, 2.732445, 13.091252], [3.243443, -0.120633, 11.126607], [1.831802, -0.326557, 13.079023], [6.769979, 5.38161, 11.147792], [5.355995, 5.174201, 13.097559], [2.888972, 2.320779, 11.137672], [1.480026, 2.115316, 13.098261], [5.180807, 1.412664, 11.139539], [3.77636, 1.202522, 13.090459], [2.429346, 4.812014, 7.133121], [7.27125, 6.715254, 9.116905], [4.773333, 3.815812, 7.132953], [3.396625, 3.66751, 9.095188], [0.983382, 0.889937, 7.126122], [5.718596, 2.728872, 9.084027], [4.494368, 6.203005, 7.144071], [1.820015, -0.318098, 9.102533], [6.790908, 5.395228, 7.151555], [5.365005, 5.157076, 9.104835], [2.926538, 2.309348, 7.101698], [1.489048, 2.138566, 9.10845], [5.17313, 1.430607, 7.098803], [3.757054, 1.195011, 9.083096]]}, "relaxed_by_dft_angstrom": {"symbols": ["Co", "Co", "Co", "Co", "Co", "Co", "Co", "Co", "Co", "Co", "Co", "Co", "Co", "Co", "Co", "Co", "Co", "Co", "Co", "Co", "Co", "Co", "Co", "Co", "Co", "Co", "Co", "Co", "Co", "Co", "Co", "Co", "Co", "Co", "Co", "Co", "Co", "Co", "Tc", "Co", "Co", "Co", "Co", "Co", "Co", "Co", "Co", "Co", "Co", "Co", "Co", "Co", "Co", "Co", "Co", "Co", "Co", "Co", "Co", "Co", "Co", "Co", "Co", "Co", "Co", "Co", "Co", "Co", "Co", "Co", "Co", "Co", "Co", "Co", "Co", "Co", "Co", "Co", "Co", "Co", "Co", "Co", "Co", "Co"], "cell": [[6.178, 2.140122, 0.0], [1.2356, 6.420366, 0.0], [1.2356, -3.56687, 24.167073]], "positions": [[3.139988, 3.219826, 21.176141], [8.139429, 4.708896, 19.202268], [3.137602, -1.087989, 21.148845], [1.869057, -1.751365, 19.162499], [4.329543, 1.066428, 21.179372], [3.09361, 0.312567, 19.173361], [5.60269, 3.172298, 21.176112], [4.354814, 2.493868, 19.2054], [5.59489, -1.081243, 21.17174], [5.641536, 4.52605, 19.20549], [6.819776, 1.047719, 21.146797], [5.474657, 0.358906, 19.214323], [8.057141, 3.210774, 21.143098], [6.856362, 2.481855, 19.157365], [0.653848, 0.328201, 0.984792], [8.073246, 4.617577, 23.178291], [1.893475, 2.478079, 0.97774], [1.887668, -1.799287, 23.199022], [3.120841, 4.606854, 0.982506], [3.120662, 0.334135, 23.186258], [4.35894, 6.759859, 0.985968], [4.365777, 2.47804, 23.198636], [4.366377, 2.463576, 0.967127], [4.358378, -1.800602, 23.179905], [5.598773, 4.616427, 1.007757], [5.598536, 0.343537, 23.189379], [6.839939, 6.753392, 0.980119], [6.838995, 2.479063, 23.198183], [0.654993, 0.192037, 4.986868], [5.582627, 1.759489, 3.02885], [1.887736, 2.479581, 5.023658], [0.690452, 1.71745, 2.988656], [3.166667, 4.539934, 5.014241], [1.875816, 3.902059, 3.049138], [3.05312, 0.436103, 4.976514], [3.152506, 6.009241, 3.013026], [4.35311, 2.430937, 5.025538], [3.126528, 1.783458, 3.007118], [5.626468, 4.612599, 5.040158], [4.358784, 3.882506, 2.979987], [6.847749, 6.755668, 5.065844], [5.596896, 6.065447, 2.997284], [1.334564, -1.657793, 15.111061], [6.188708, 0.257301, 17.0806], [4.847696, 3.859234, 15.14543], [3.441032, 3.596349, 17.118503], [7.117014, 2.908357, 15.115849], [5.689254, 2.731536, 17.127241], [3.241286, -0.099552, 15.119018], [1.843783, -0.332153, 17.087374], [6.776913, 5.38063, 15.118639], [4.098662, -1.144576, 17.091417], [2.878143, 2.321993, 15.142699], [7.572971, 4.180307, 17.081147], [5.190868, 1.390728, 15.147501], [3.80181, 1.224376, 17.136949], [2.539159, 4.77739, 11.137478], [6.070237, 0.293356, 13.107196], [4.830058, 3.855307, 11.141241], [3.421066, 3.645963, 13.097484], [7.121545, 2.946179, 11.140457], [5.710292, 2.734731, 13.101363], [3.246149, -0.114673, 11.127028], [1.833436, -0.320482, 13.089593], [6.776282, 5.389305, 11.150217], [5.357089, 5.178548, 13.105138], [2.892509, 2.326733, 11.146039], [1.479736, 2.120801, 13.107813], [5.180276, 1.416397, 11.143182], [3.776732, 1.206819, 13.099444], [2.446799, 4.846261, 7.143681], [7.279136, 6.729665, 9.127757], [4.75817, 3.830838, 7.175906], [3.393166, 3.677819, 9.119852], [0.983662, 0.921781, 7.115495], [5.7263, 2.740347, 9.097217], [4.520558, 6.216318, 7.142021], [1.82979, -0.300272, 9.107593], [6.798238, 5.422591, 7.174618], [5.370442, 5.173385, 9.12571], [2.924523, 2.330599, 7.099877], [1.493731, 2.143228, 9.119703], [5.187055, 1.458896, 7.101322], [3.764217, 1.214474, 9.09506]]}}, {"cell": "Σ7(0001) twist boundary with one Tc", "site": "in place of one Co, 0.0 Å from site 6, with like sites only 2.42 Å apart, 12 neighbours at 2.49–2.54 Å and the next at 3.45, +0.4 µB", "energy_from_the_grain_eV": -0.018, "dft_version": "0.2.0", "k_mesh": [5, 5, 2], "energy_eV": -431323.20319092483, "stress_GPa": [[-2.4301, -0.0121, 0.0139], [-0.0121, -2.4743, -0.0995], [0.0139, -0.0995, -4.1983]], "total_site_moment_bohr_magnetons": 157.83, "start_made_by": "relaxation in the learned potential PET-OMat", "start_angstrom": {"symbols": ["Co", "Co", "Co", "Co", "Co", "Co", "Co", "Co", "Co", "Co", "Co", "Co", "Co", "Co", "Co", "Co", "Co", "Co", "Co", "Co", "Co", "Co", "Co", "Co", "Co", "Co", "Co", "Co", "Co", "Co", "Co", "Co", "Co", "Co", "Co", "Co", "Co", "Co", "Co", "Co", "Co", "Co", "Co", "Co", "Co", "Co", "Co", "Co", "Co", "Co", "Co", "Co", "Co", "Co", "Co", "Co", "Co", "Co", "Co", "Co", "Co", "Co", "Co", "Co", "Co", "Tc", "Co", "Co", "Co", "Co", "Co", "Co", "Co", "Co", "Co", "Co", "Co", "Co", "Co", "Co", "Co", "Co", "Co", "Co"], "cell": [[6.178, 2.140122, 0.0], [1.2356, 6.420366, 0.0], [1.2356, -3.56687, 24.167073]], "positions": [[3.109157, 3.241839, 21.18891], [8.096334, 4.739137, 19.223356], [3.104136, -1.059379, 21.158449], [1.839561, -1.738012, 19.180088], [4.297853, 1.088369, 21.18856], [3.063524, 0.340056, 19.174505], [5.568943, 3.195659, 21.188745], [4.32521, 2.506114, 19.21895], [5.559081, -1.058289, 21.186101], [5.59802, 4.543938, 19.217964], [6.786253, 1.06966, 21.159789], [5.448414, 0.382068, 19.21859], [8.026723, 3.236252, 21.160144], [6.835621, 2.501096, 19.180699], [0.615275, 0.371819, 1.008668], [8.034951, 4.645703, 23.206825], [1.850003, 2.507711, 1.001337], [1.850573, -1.768128, 23.214455], [3.08959, 4.644449, 1.008821], [3.087766, 0.363628, 23.214657], [4.330191, 6.790817, 1.008608], [4.324889, 2.508222, 23.226413], [4.325805, 2.508708, 0.988657], [4.320102, -1.773519, 23.206486], [5.563368, 4.653693, 1.000941], [5.56113, 0.372844, 23.206929], [6.800246, 6.784935, 1.001121], [6.800962, 2.509344, 23.214509], [0.549477, 0.28029, 4.993915], [5.542035, 1.773833, 3.025996], [1.819794, 2.515023, 5.038926], [0.625195, 1.781461, 3.057265], [3.203447, 4.633222, 4.991583], [1.86394, 3.946684, 3.055937], [3.045544, 0.471029, 4.99711], [3.090004, 6.075738, 3.028736], [4.327735, 2.50745, 4.995845], [3.082689, 1.821612, 3.027286], [5.587467, 4.678348, 5.037805], [4.353457, 3.927801, 3.026041], [6.810664, 6.751187, 5.036589], [5.545625, 6.077157, 3.056603], [1.371719, -1.676851, 15.114158], [6.213441, 0.232599, 17.094854], [4.868597, 3.820118, 15.165115], [3.464672, 3.584393, 17.141867], [7.137181, 2.891463, 15.114381], [5.713585, 2.7069, 17.13528], [3.257041, -0.105755, 15.135129], [1.865081, -0.357349, 17.094468], [6.827384, 5.354049, 15.137303], [4.13631, -1.167536, 17.081156], [2.912721, 2.302924, 15.152135], [7.621279, 4.142857, 17.096302], [5.225795, 1.35695, 15.142649], [3.840325, 1.201902, 17.134624], [2.581024, 4.743516, 11.118824], [6.126063, 0.272087, 13.09161], [4.856196, 3.806585, 11.103957], [3.431673, 3.606636, 13.083666], [7.152357, 2.916338, 11.11948], [5.742638, 2.684141, 13.084562], [3.273757, -0.1305, 11.097381], [1.848499, -0.337487, 13.072629], [6.83068, 5.356282, 11.116153], [5.392785, 5.149797, 13.087842], [2.93092, 2.295202, 11.11864], [1.537754, 2.075564, 13.092508], [5.221862, 1.375794, 11.127877], [3.813601, 1.204981, 13.085122], [2.465031, 4.769911, 7.122893], [7.31203, 6.687692, 9.090358], [4.844297, 3.797503, 7.081068], [3.448178, 3.638422, 9.058597], [1.064503, 0.847442, 7.121716], [5.767895, 2.700979, 9.061536], [4.547789, 6.164856, 7.123477], [1.865239, -0.352158, 9.088066], [6.808767, 5.35569, 7.122847], [5.407844, 5.12642, 9.099127], [2.962122, 2.29034, 7.079288], [1.532663, 2.112041, 9.087993], [5.2097, 1.41905, 7.079904], [3.801271, 1.169637, 9.058837]]}, "relaxed_by_dft_angstrom": {"symbols": ["Co", "Co", "Co", "Co", "Co", "Co", "Co", "Co", "Co", "Co", "Co", "Co", "Co", "Co", "Co", "Co", "Co", "Co", "Co", "Co", "Co", "Co", "Co", "Co", "Co", "Co", "Co", "Co", "Co", "Co", "Co", "Co", "Co", "Co", "Co", "Co", "Co", "Co", "Co", "Co", "Co", "Co", "Co", "Co", "Co", "Co", "Co", "Co", "Co", "Co", "Co", "Co", "Co", "Co", "Co", "Co", "Co", "Co", "Co", "Co", "Co", "Co", "Co", "Co", "Co", "Tc", "Co", "Co", "Co", "Co", "Co", "Co", "Co", "Co", "Co", "Co", "Co", "Co", "Co", "Co", "Co", "Co", "Co", "Co"], "cell": [[6.178, 2.140122, 0.0], [1.2356, 6.420366, 0.0], [1.2356, -3.56687, 24.167073]], "positions": [[3.109999, 3.24312, 21.198411], [8.095273, 4.749361, 19.2331], [3.104103, -1.056754, 21.167793], [1.844361, -1.732837, 19.186179], [4.298642, 1.089763, 21.194973], [3.064527, 0.343319, 19.178413], [5.569725, 3.199233, 21.20125], [4.328447, 2.511222, 19.228336], [5.558716, -1.054886, 21.195845], [5.604599, 4.546831, 19.228941], [6.787256, 1.072638, 21.165804], [5.449757, 0.387902, 19.222718], [8.02963, 3.239851, 21.168224], [6.839309, 2.506327, 19.193089], [0.615986, 0.370596, 1.011264], [8.035753, 4.646677, 23.206406], [1.850566, 2.507211, 1.004288], [1.852134, -1.766923, 23.213164], [3.090163, 4.64301, 1.011465], [3.088405, 0.364602, 23.214075], [4.331709, 6.789062, 1.011019], [4.326174, 2.508433, 23.22529], [4.325238, 2.507972, 0.991895], [4.321141, -1.773537, 23.206321], [5.564479, 4.652854, 1.005774], [5.563611, 0.374585, 23.206955], [6.800703, 6.783823, 1.004037], [6.803173, 2.509206, 23.213068], [0.551424, 0.269306, 4.98435], [5.542603, 1.772127, 3.018138], [1.818253, 2.510829, 5.031811], [0.6254, 1.778534, 3.050568], [3.207307, 4.628791, 4.98673], [1.865232, 3.94299, 3.049067], [3.047365, 0.467775, 4.995834], [3.092166, 6.073065, 3.023214], [4.329015, 2.504794, 4.992158], [3.083531, 1.816996, 3.022264], [5.589494, 4.674019, 5.03522], [4.354351, 3.924758, 3.019077], [6.812371, 6.746324, 5.030435], [5.547582, 6.074675, 3.052415], [1.381493, -1.67752, 15.111336], [6.220263, 0.227438, 17.102363], [4.871687, 3.816803, 15.194549], [3.457591, 3.575442, 17.155513], [7.132795, 2.898014, 15.112014], [5.71207, 2.698358, 17.152235], [3.254258, -0.107521, 15.15716], [1.85919, -0.358377, 17.106374], [6.827054, 5.357203, 15.166491], [4.132117, -1.168534, 17.099763], [2.91416, 2.300999, 15.154477], [7.624887, 4.132581, 17.112977], [5.222101, 1.348343, 15.137882], [3.841622, 1.204019, 17.148511], [2.594081, 4.746884, 11.1167], [6.142144, 0.271268, 13.098346], [4.856535, 3.792066, 11.065711], [3.424492, 3.594959, 13.090091], [7.142412, 2.925604, 11.118441], [5.73544, 2.664524, 13.094647], [3.264372, -0.12799, 11.059929], [1.834181, -0.325693, 13.079223], [6.839562, 5.362384, 11.078534], [5.39321, 5.14718, 13.090318], [2.92923, 2.293452, 11.10904], [1.549899, 2.072405, 13.099893], [5.217565, 1.36269, 11.126321], [3.80717, 1.21342, 13.089431], [2.458448, 4.780331, 7.108529], [7.310844, 6.692289, 9.080725], [4.83815, 3.800612, 7.077914], [3.439128, 3.641592, 9.045891], [1.06015, 0.858612, 7.102835], [5.767877, 2.701712, 9.048666], [4.543636, 6.167827, 7.122649], [1.85743, -0.348274, 9.075544], [6.805875, 5.361606, 7.116672], [5.405281, 5.130323, 9.103243], [2.961156, 2.29459, 7.06258], [1.534436, 2.111334, 9.074173], [5.206768, 1.423581, 7.063841], [3.802588, 1.178813, 9.047383]]}}, {"cell": "Σ7(0001) twist boundary with one Tc", "site": "in place of one Co, 0.0 Å from site 6, with like sites only 2.42 Å apart, 12 neighbours at 2.49–2.54 Å and the next at 3.43, +0.4 µB", "energy_from_the_grain_eV": 0.003, "dft_version": "0.2.0", "k_mesh": [5, 5, 2], "energy_eV": -431323.17938056716, "stress_GPa": [[-2.4569, -0.0011, 0.0054], [-0.0011, -2.4585, -0.0066], [0.0054, -0.0066, -4.3526]], "total_site_moment_bohr_magnetons": 157.95, "start_made_by": "relaxation in the learned potential PET-OMat", "start_angstrom": {"symbols": ["Co", "Co", "Co", "Co", "Co", "Co", "Co", "Co", "Co", "Co", "Co", "Co", "Co", "Co", "Co", "Co", "Co", "Co", "Co", "Co", "Co", "Tc", "Co", "Co", "Co", "Co", "Co", "Co", "Co", "Co", "Co", "Co", "Co", "Co", "Co", "Co", "Co", "Co", "Co", "Co", "Co", "Co", "Co", "Co", "Co", "Co", "Co", "Co", "Co", "Co", "Co", "Co", "Co", "Co", "Co", "Co", "Co", "Co", "Co", "Co", "Co", "Co", "Co", "Co", "Co", "Co", "Co", "Co", "Co", "Co", "Co", "Co", "Co", "Co", "Co", "Co", "Co", "Co", "Co", "Co", "Co", "Co", "Co", "Co"], "cell": [[6.178, 2.140122, 0.0], [1.2356, 6.420366, 0.0], [1.2356, -3.56687, 24.167073]], "positions": [[3.097448, 3.246031, 21.160334], [8.104684, 4.726534, 19.198611], [3.10786, -1.072702, 21.154211], [1.845524, -1.737807, 19.163688], [4.307232, 1.064619, 21.160334], [3.071325, 0.332217, 19.163688], [5.5915, 3.203028, 21.160334], [4.33206, 2.504559, 19.213923], [5.56766, -1.062311, 21.167128], [5.605634, 4.54675, 19.198611], [6.788561, 1.073135, 21.154211], [5.463862, 0.380516, 19.198611], [8.04216, 3.233002, 21.154211], [6.84373, 2.498902, 19.163688], [0.602527, 0.376265, 1.033855], [8.015777, 4.637149, 23.203375], [1.852406, 2.494499, 1.001755], [1.840673, -1.756053, 23.211759], [3.097583, 4.619081, 1.033855], [3.089552, 0.337138, 23.211759], [4.353669, 6.798575, 1.033855], [4.33206, 2.504559, 23.22711], [4.33206, 2.504559, 0.999067], [4.337078, -1.751929, 23.203375], [5.563174, 4.657033, 1.001755], [5.585724, 0.348213, 23.203375], [6.8162, 6.782513, 1.001755], [6.830355, 2.512227, 23.211759], [0.55815, 0.275102, 5.003661], [5.544508, 1.766646, 3.041707], [1.823588, 2.511992, 5.051283], [0.632077, 1.780429, 3.069376], [3.207384, 4.63123, 5.003661], [1.866767, 3.942589, 3.069376], [3.052647, 0.467226, 5.003661], [3.09646, 6.071429, 3.029506], [4.33206, 2.504559, 5.009233], [3.086784, 1.823505, 3.041707], [5.592733, 4.673243, 5.051283], [4.364887, 3.923528, 3.041707], [6.81546, 6.748808, 5.051283], [5.554936, 6.070904, 3.069376], [1.360494, -1.677866, 15.106838], [6.206736, 0.233888, 17.071028], [4.872277, 3.839694, 15.138436], [3.462903, 3.59006, 17.122328], [7.138157, 2.88898, 15.106838], [5.70671, 2.714521, 17.122328], [3.261929, -0.117802, 15.106838], [1.86086, -0.348937, 17.077846], [6.80326, 5.358055, 15.106762], [4.125581, -1.156953, 17.071028], [2.905692, 2.304833, 15.138436], [7.606263, 4.1565, 17.071028], [5.218212, 1.369151, 15.138436], [3.826567, 1.209098, 17.122328], [2.566189, 4.741933, 11.120465], [6.098365, 0.267625, 13.089465], [4.857306, 3.82707, 11.128301], [3.449352, 3.620438, 13.081968], [7.152616, 2.91516, 11.120465], [5.739794, 2.711068, 13.081968], [3.277373, -0.143415, 11.120465], [1.86086, -0.348937, 13.069162], [6.80326, 5.358055, 11.140374], [5.38615, 5.152692, 13.089465], [2.92411, 2.29818, 11.128301], [1.511665, 2.093362, 13.089465], [5.214764, 1.388428, 11.128301], [3.807035, 1.182172, 13.081968], [2.458725, 4.773241, 7.133548], [7.305426, 6.687077, 9.102603], [4.835542, 3.801237, 7.092903], [3.445105, 3.640108, 9.073219], [1.055463, 0.852452, 7.133548], [5.758952, 2.704911, 9.073219], [4.539591, 6.168229, 7.133548], [1.86086, -0.348937, 9.099397], [6.80326, 5.358055, 7.134645], [5.401209, 5.128432, 9.102603], [2.957363, 2.292249, 7.092903], [1.525143, 2.118534, 9.102603], [5.203275, 1.420192, 7.092903], [3.792124, 1.168659, 9.073219]]}, "relaxed_by_dft_angstrom": {"symbols": ["Co", "Co", "Co", "Co", "Co", "Co", "Co", "Co", "Co", "Co", "Co", "Co", "Co", "Co", "Co", "Co", "Co", "Co", "Co", "Co", "Co", "Tc", "Co", "Co", "Co", "Co", "Co", "Co", "Co", "Co", "Co", "Co", "Co", "Co", "Co", "Co", "Co", "Co", "Co", "Co", "Co", "Co", "Co", "Co", "Co", "Co", "Co", "Co", "Co", "Co", "Co", "Co", "Co", "Co", "Co", "Co", "Co", "Co", "Co", "Co", "Co", "Co", "Co", "Co", "Co", "Co", "Co", "Co", "Co", "Co", "Co", "Co", "Co", "Co", "Co", "Co", "Co", "Co", "Co", "Co", "Co", "Co", "Co", "Co"], "cell": [[6.178, 2.140122, 0.0], [1.2356, 6.420366, 0.0], [1.2356, -3.56687, 24.167073]], "positions": [[3.099985, 3.247992, 21.137611], [8.102147, 4.728622, 19.181645], [3.108096, -1.079558, 21.155277], [1.836633, -1.734414, 19.150823], [4.304266, 1.065835, 21.137611], [3.072832, 0.322821, 19.150823], [5.591929, 3.199852, 21.137611], [4.33206, 2.504559, 19.196004], [5.56766, -1.062311, 21.161175], [5.608711, 4.547903, 19.181645], [6.782505, 1.076358, 21.155277], [5.463322, 0.377275, 19.181645], [8.047979, 3.236634, 21.155277], [6.851115, 2.504905, 19.150823], [0.595267, 0.386477, 1.075417], [8.003509, 4.640139, 23.196555], [1.851262, 2.48126, 1.002963], [1.825291, -1.746821, 23.203128], [3.09237, 4.607687, 1.075417], [3.089248, 0.319202, 23.203128], [4.366143, 6.799758, 1.075417], [4.33206, 2.504559, 23.233821], [4.33206, 2.504559, 1.008156], [4.345802, -1.742799, 23.196555], [5.552282, 4.664643, 1.002963], [5.589269, 0.336094, 23.196555], [6.828237, 6.78814, 1.002963], [6.846041, 2.520932, 23.203128], [0.557351, 0.27441, 5.009497], [5.539029, 1.761841, 3.053291], [1.820056, 2.509331, 5.069363], [0.630815, 1.78361, 3.080677], [3.208381, 4.630884, 5.009497], [1.864643, 3.939906, 3.080677], [3.052448, 0.468262, 5.009497], [3.09646, 6.071429, 3.033373], [4.33206, 2.504559, 5.027017], [3.085362, 1.830653, 3.053291], [5.592195, 4.677633, 5.069363], [4.371788, 3.921185, 3.053291], [6.819529, 6.74708, 5.069363], [5.558322, 6.070407, 3.080677], [1.361434, -1.678181, 15.096133], [6.209429, 0.233398, 17.057584], [4.871921, 3.838382, 15.128745], [3.463211, 3.589734, 17.116506], [7.137414, 2.888324, 15.096133], [5.706273, 2.714417, 17.116506], [3.261733, -0.11683, 15.096133], [1.86086, -0.348937, 17.066399], [6.80326, 5.358055, 15.098535], [4.124659, -1.154377, 17.057584], [2.907005, 2.305181, 15.128745], [7.604492, 4.154413, 17.057584], [5.217254, 1.370115, 15.128745], [3.826696, 1.209527, 17.116506], [2.566172, 4.742528, 11.117128], [6.09819, 0.268284, 13.088789], [4.857135, 3.825931, 11.12461], [3.449192, 3.621067, 13.081395], [7.153142, 2.914879, 11.117128], [5.740418, 2.710892, 13.081395], [3.276866, -0.143729, 11.117128], [1.86086, -0.348937, 13.070152], [6.80326, 5.358055, 11.136582], [5.385666, 5.152211, 13.088789], [2.925181, 2.298601, 11.12461], [1.512324, 2.093183, 13.088789], [5.213864, 1.389145, 11.12461], [3.80657, 1.18172, 13.081395], [2.457208, 4.774021, 7.136965], [7.306786, 6.687132, 9.110378], [4.832623, 3.800675, 7.100072], [3.443792, 3.639385, 9.079728], [1.056898, 0.853376, 7.136965], [5.758982, 2.706409, 9.079728], [4.539674, 6.166525, 7.136965], [1.86086, -0.348937, 9.101969], [6.80326, 5.358055, 7.14228], [5.400483, 5.129583, 9.110378], [2.959309, 2.290002, 7.100072], [1.524511, 2.117329, 9.110378], [5.204248, 1.423001, 7.100072], [3.793406, 1.167884, 9.079728]]}}], "run_times": ["r²SCAN lattice constants in the DFT code (2 atoms): 114 s on 16 vCPUs (AMD EPYC).", "r²SCAN equation of state in the DFT code (2 atoms): 35 s on 16 vCPUs (AMD EPYC).", "vibrations with the learned potential PET-OMat (96 atoms): 72 s on 16 vCPUs (AMD EPYC).", "search for sites, and vibrations, with the learned potential PET-OMat, 4 runs (80 to 96 atoms): 92 to 229 s each on 16 vCPUs (AMD EPYC).", "r²SCAN relaxation, 13 runs (80 to 96 atoms): 153 to 2,393 s each on 60 vCPUs (AMD EPYC).", "search for the boundary's structure with the learned potential PET-OMat, 3 runs (80 to 96 atoms): 78 to 117 s each on 16 vCPUs (Intel Xeon).", "r²SCAN relaxation (84 atoms): 2,105 s on 16 vCPUs (Intel Xeon)."]}